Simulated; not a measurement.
{"series": "Quadrupole couplings: added H atoms in amorphous In–Ga oxide (In:Ga = 3:1)", "what_changes": "the site", "about": "These values are gathered from the members' own records, and the series may have further members that aren't given here. A pair of members is compared in the methods that have both. The methods disagree on it if two put it in opposite orders, each by more than any stated margin, and it's otherwise too close to tell if one is within that margin. Signs are counted likewise. A percentage is null where the mean size is within the margin. Agreement between methods doesn't show that they're right.", "quantities": [{"quantity": "the size of ²H's C_Q at an H on metal at charge −1, in MHz", "methods_and_checks": ["Plane-wave PAW DFT in VASP 6.6.1, with the potentials In_d, Ga_d_GW, Zn, O and H, at 450 eV, in a periodic amorphous cell of about 72 metal atoms, made self-consistent at the one k-point (¼, ¼, ¼). Each run begins with a rough one in PBEsol, which in a charged cell gives a BRMIX warning, as it starts from neutral atoms. Every run is a single point at a structure that r²SCAN relaxed in our DFT code, in a cell that a learned potential had quenched. A defect's structure is a minimum from a search about one site. It needn't be the lowest there, nor its charge the stable one. The cell has one defect for about 100 O, and a uniform background cancels any charge. Its O are matched to the perfect film's by the least movement, which also names any vacant site, and a distance from the defect is from the nearest of that site and its H. r²SCAN and LAK are meta-GGAs, and HSE06 is a screened hybrid. A quadrupole coupling, as NMR sees it, is C_Q = eQV_zz/h, where V_zz is the largest principal value in size of the electric field gradient at the nucleus, with the atoms at rest and no spin. η is that tensor's asymmetry, from 0 to 1, and near 1 the sign of C_Q means little. Q is 2.85783 for ²H, −25.58 for ¹⁷O, 772 for ¹¹⁵In, 107 for ⁷¹Ga and 122 for ⁶⁷Zn, in mb (Pyykkö, Mol. Phys. 116, 1328, 2018), the last good to 8%. The cores are frozen, so their polarisation is left out. The atoms described are any H, any hydroxyl's O, the nearest metal to any H on metal and, where electrons are trapped, the nearby metal or pair of metals whose spheres gain most s electrons in r²SCAN. Beside an H, those must also match the metals that hold the electrons in our DFT code. If that leaves no O or no metal, the most changed one is added, which is that within 4 Å whose 1s level the defect moves most, up or down. In, Ga and Zn count as bonded to O within 2.65, 2.35 and 2.5 Å, and to H within 2.45, 2.2 and 2.25, and H to O within 1.3. Against PySCF's r²SCAN with all electrons in 11 small molecules, the gradients at In, Ga and Zn were on average 10 to 12% too small with the usual potentials, and 2 to 4% with semicore ones, which free the next s and p shells. With either they were about 4% too small at O, and 3% too large at H. In four cells of amorphous InGaZnO₄, semicore potentials raised In's by 10%, Ga's by 9% and Zn's by 4%. No value here is corrected for that. In five defects' cells with the usual potentials, a cutoff of 600 eV or four k-points moved an element's in r²SCAN by under 1% on average. No larger cell was tried, and no second code has repeated a film. Against seven measured couplings of Zn, Ga and O in crystalline oxides and hydroxides, r²SCAN's median miss was 20%, which misses our bar of 15%, LAK's 20% and HSE06's 18%. r²SCAN's were 20 to 26% too small at three Ga, 43% at the one Zn, and up to 17% too large at three O. With semicore potentials, which we tried afterwards, its median miss was 18%. We found none at In or H, or in a film."], "members": [{"note": "Its form leaves a lasting rearrangement of the film. Its form is of a sort that usually isn't the lowest at this charge.", "r²SCAN": 0.055, "LAK": 0.058, "HSE06": 0.056}, {"note": "Its form leaves a lasting rearrangement of the film. Its form is of a sort that usually isn't the lowest at this charge. Its form relaxes to another structure in HSE06.", "r²SCAN": 0.077, "LAK": 0.081, "HSE06": 0.077}, {"note": "Its form lies over another that a wider search found at its site. Its form is of a sort that usually isn't the lowest at this charge.", "r²SCAN": 0.075, "LAK": 0.078, "HSE06": 0.077}, {"note": "Its form leaves a lasting rearrangement of the film. Its form is of a sort that usually isn't the lowest at this charge.", "r²SCAN": 0.072, "LAK": 0.075, "HSE06": 0.072}, {"note": "Its form is of a sort that usually isn't the lowest at this charge.", "r²SCAN": 0.053, "LAK": 0.055, "HSE06": 0.054}, {"note": "Its form leaves a lasting rearrangement of the film. Its form is of a sort that usually isn't the lowest at this charge.", "r²SCAN": 0.06, "LAK": 0.063, "HSE06": 0.063}, {"note": "Its form leaves a lasting rearrangement of the film. Its form is of a sort that usually isn't the lowest at this charge.", "r²SCAN": 0.08, "LAK": 0.083, "HSE06": 0.082}, {"note": "Its form is of a sort that usually isn't the lowest at this charge.", "r²SCAN": 0.032, "LAK": 0.034, "HSE06": 0.034}, {"note": "Its form leaves a lasting rearrangement of the film. Its form is of a sort that usually isn't the lowest at this charge.", "r²SCAN": 0.085, "LAK": 0.089, "HSE06": 0.085}, {"note": "Its form is of a sort that usually isn't the lowest at this charge.", "r²SCAN": 0.064, "LAK": 0.067, "HSE06": 0.066}, {"note": "Its form is of a sort that usually isn't the lowest at this charge.", "r²SCAN": 0.049, "LAK": 0.051, "HSE06": 0.049}, {"note": "Its form is of a sort that usually isn't the lowest at this charge.", "r²SCAN": 0.084, "LAK": 0.088, "HSE06": 0.084}, {"note": "Its form is of a sort that usually isn't the lowest at this charge.", "r²SCAN": 0.061, "LAK": 0.063, "HSE06": 0.063}, {"note": "Its form leaves a lasting rearrangement of the film. Its form is of a sort that usually isn't the lowest at this charge.", "r²SCAN": 0.04, "LAK": 0.041, "HSE06": 0.041}, {"note": "Its form is of a sort that usually isn't the lowest at this charge.", "r²SCAN": 0.058, "LAK": 0.061, "HSE06": 0.06}, {"note": "Its form is of a sort that usually isn't the lowest at this charge.", "r²SCAN": 0.045, "LAK": 0.047, "HSE06": 0.046}, {"note": "Its form leaves a lasting rearrangement of the film. Its form is of a sort that usually isn't the lowest at this charge.", "r²SCAN": 0.11, "LAK": 0.114, "HSE06": 0.114}, {"note": "Its form is of a sort that usually isn't the lowest at this charge.", "r²SCAN": 0.059, "LAK": 0.061, "HSE06": 0.059}, {"note": "Its form lies over another that a wider search found at its site. Its form is of a sort that usually isn't the lowest at this charge.", "r²SCAN": 0.048, "LAK": 0.051, "HSE06": 0.05}, {"note": "Its form is of a sort that usually isn't the lowest at this charge.", "r²SCAN": 0.036, "LAK": 0.038, "HSE06": 0.037}, {"note": "Its form is of a sort that usually isn't the lowest at this charge.", "r²SCAN": 0.074, "LAK": 0.077, "HSE06": 0.076}, {"note": "Its form is of a sort that usually isn't the lowest at this charge.", "r²SCAN": 0.083, "LAK": 0.086, "HSE06": 0.084}, {"note": "Its form lies over another that a wider search found at its site. Its form is of a sort that usually isn't the lowest at this charge.", "r²SCAN": 0.053, "LAK": 0.055, "HSE06": 0.055}, {"note": "Its form leaves a lasting rearrangement of the film. Its form is of a sort that usually isn't the lowest at this charge.", "r²SCAN": 0.072, "LAK": 0.075, "HSE06": 0.073}, {"note": "Its form is of a sort that usually isn't the lowest at this charge.", "r²SCAN": 0.053, "LAK": 0.055, "HSE06": 0.055}, {"note": "Its form is of a sort that usually isn't the lowest at this charge.", "r²SCAN": 0.082, "LAK": 0.085, "HSE06": 0.084}, {"note": "Its form leaves a lasting rearrangement of the film. Its form is of a sort that usually isn't the lowest at this charge.", "r²SCAN": 0.07, "LAK": 0.073, "HSE06": 0.07}, {"note": "Its form is of a sort that usually isn't the lowest at this charge.", "r²SCAN": 0.022, "LAK": 0.023, "HSE06": 0.023}, {"note": "Its form is shallow in r²SCAN, and may ionise in a larger cell. Its form is of a sort that usually isn't the lowest at this charge.", "r²SCAN": 0.04, "LAK": 0.041, "HSE06": 0.041}, {"note": "Its form leaves a lasting rearrangement of the film. Its form is of a sort that usually isn't the lowest at this charge.", "r²SCAN": 0.039, "LAK": 0.041, "HSE06": 0.041}, {"note": "Its form is of a sort that usually isn't the lowest at this charge.", "r²SCAN": 0.076, "LAK": 0.079, "HSE06": 0.078}, {"note": "Its form is of a sort that usually isn't the lowest at this charge.", "r²SCAN": 0.044, "LAK": 0.046, "HSE06": 0.045}, {"note": "Its form is of a sort that usually isn't the lowest at this charge.", "r²SCAN": 0.047, "LAK": 0.049, "HSE06": 0.048}, {"note": "Its form is of a sort that usually isn't the lowest at this charge.", "r²SCAN": 0.049, "LAK": 0.051, "HSE06": 0.051}], "agreement": {"margin": 0.002, "all methods": {"on_each_member's_sign": {"agree": 34, "disagree": 0}, "on_each_pair's_order": {"agree": 517, "disagree": 0, "too_close_to_tell": 44}}, "LAK against r²SCAN": {"on_each_member's_sign": {"agree": 34, "disagree": 0}, "on_each_pair's_order": {"agree": 521, "disagree": 0, "too_close_to_tell": 40}, "mean_difference": 0.00256, "mean_absolute_difference_as_percent_of_the_mean_size": 4.3, "mean_absolute_difference_in_changes_between_members_as_percent_of_their_mean_size": 4.1}, "HSE06 against r²SCAN": {"on_each_member's_sign": {"agree": 34, "disagree": 0}, "on_each_pair's_order": {"agree": 519, "disagree": 0, "too_close_to_tell": 42}, "mean_difference": 0.00135, "mean_absolute_difference_as_percent_of_the_mean_size": 2.2, "mean_absolute_difference_in_changes_between_members_as_percent_of_their_mean_size": 4.8}}}, {"quantity": "the size of ²H's C_Q at a hydroxyl's H at charge +1, in MHz", "methods_and_checks": ["Plane-wave PAW DFT in VASP 6.6.1, with the potentials In_d, Ga_d_GW, Zn, O and H, at 450 eV, in a periodic amorphous cell of about 72 metal atoms, made self-consistent at the one k-point (¼, ¼, ¼). Each run begins with a rough one in PBEsol, which in a charged cell gives a BRMIX warning, as it starts from neutral atoms. Every run is a single point at a structure that r²SCAN relaxed in our DFT code, in a cell that a learned potential had quenched. A defect's structure is a minimum from a search about one site. It needn't be the lowest there, nor its charge the stable one. The cell has one defect for about 100 O, and a uniform background cancels any charge. Its O are matched to the perfect film's by the least movement, which also names any vacant site, and a distance from the defect is from the nearest of that site and its H. r²SCAN and LAK are meta-GGAs, and HSE06 is a screened hybrid. A quadrupole coupling, as NMR sees it, is C_Q = eQV_zz/h, where V_zz is the largest principal value in size of the electric field gradient at the nucleus, with the atoms at rest and no spin. η is that tensor's asymmetry, from 0 to 1, and near 1 the sign of C_Q means little. Q is 2.85783 for ²H, −25.58 for ¹⁷O, 772 for ¹¹⁵In, 107 for ⁷¹Ga and 122 for ⁶⁷Zn, in mb (Pyykkö, Mol. Phys. 116, 1328, 2018), the last good to 8%. The cores are frozen, so their polarisation is left out. The atoms described are any H, any hydroxyl's O, the nearest metal to any H on metal and, where electrons are trapped, the nearby metal or pair of metals whose spheres gain most s electrons in r²SCAN. Beside an H, those must also match the metals that hold the electrons in our DFT code. If that leaves no O or no metal, the most changed one is added, which is that within 4 Å whose 1s level the defect moves most, up or down. In, Ga and Zn count as bonded to O within 2.65, 2.35 and 2.5 Å, and to H within 2.45, 2.2 and 2.25, and H to O within 1.3. Against PySCF's r²SCAN with all electrons in 11 small molecules, the gradients at In, Ga and Zn were on average 10 to 12% too small with the usual potentials, and 2 to 4% with semicore ones, which free the next s and p shells. With either they were about 4% too small at O, and 3% too large at H. In four cells of amorphous InGaZnO₄, semicore potentials raised In's by 10%, Ga's by 9% and Zn's by 4%. No value here is corrected for that. In five defects' cells with the usual potentials, a cutoff of 600 eV or four k-points moved an element's in r²SCAN by under 1% on average. No larger cell was tried, and no second code has repeated a film. Against seven measured couplings of Zn, Ga and O in crystalline oxides and hydroxides, r²SCAN's median miss was 20%, which misses our bar of 15%, LAK's 20% and HSE06's 18%. r²SCAN's were 20 to 26% too small at three Ga, 43% at the one Zn, and up to 17% too large at three O. With semicore potentials, which we tried afterwards, its median miss was 18%. We found none at In or H, or in a film."], "members": [{"r²SCAN": 0.229, "LAK": 0.228, "HSE06": 0.231}, {"r²SCAN": 0.244, "LAK": 0.243, "HSE06": 0.246}, {"r²SCAN": 0.263, "LAK": 0.262, "HSE06": 0.264}, {"note": "Its form leaves a lasting rearrangement of the film. Its form lies over another that a wider search found at its site.", "LAK": 0.279, "HSE06": 0.279}, {"note": "Its form leaves a lasting rearrangement of the film.", "r²SCAN": 0.213, "LAK": 0.212}, {"note": "Its form leaves a lasting rearrangement of the film.", "r²SCAN": 0.222, "LAK": 0.22, "HSE06": 0.223}, {"note": "Its form leaves a lasting rearrangement of the film.", "r²SCAN": 0.279, "LAK": 0.28, "HSE06": 0.28}, {"note": "Its form relaxes to another structure in HSE06.", "r²SCAN": 0.141, "LAK": 0.135, "HSE06": 0.141}, {"r²SCAN": 0.211, "LAK": 0.208, "HSE06": 0.212}, {"r²SCAN": 0.253, "LAK": 0.252, "HSE06": 0.253}, {"r²SCAN": 0.231, "LAK": 0.229, "HSE06": 0.232}, {"note": "Its form leaves a lasting rearrangement of the film.", "r²SCAN": 0.18, "LAK": 0.178, "HSE06": 0.181}, {"note": "Its form leaves a lasting rearrangement of the film.", "r²SCAN": 0.187, "LAK": 0.185, "HSE06": 0.188}, {"note": "Its form leaves a lasting rearrangement of the film.", "r²SCAN": 0.288, "LAK": 0.288, "HSE06": 0.289}, {"note": "Its form lies over another that a wider search found at its site.", "r²SCAN": 0.228, "LAK": 0.227, "HSE06": 0.229}, {"note": "Its form leaves a lasting rearrangement of the film.", "r²SCAN": 0.252, "LAK": 0.251, "HSE06": 0.254}, {"note": "Its form lies over another that a wider search found at its site.", "r²SCAN": 0.271, "LAK": 0.27, "HSE06": 0.273}, {"r²SCAN": 0.266, "LAK": 0.266, "HSE06": 0.267}, {"r²SCAN": 0.265, "LAK": 0.265, "HSE06": 0.267}, {"r²SCAN": 0.215, "LAK": 0.213, "HSE06": 0.216}, {"r²SCAN": 0.144, "LAK": 0.138, "HSE06": 0.144}, {"r²SCAN": 0.259, "LAK": 0.258, "HSE06": 0.26}, {"r²SCAN": 0.274, "LAK": 0.274, "HSE06": 0.276}, {"r²SCAN": 0.25, "LAK": 0.25, "HSE06": 0.252}, {"r²SCAN": 0.268, "LAK": 0.267, "HSE06": 0.27}, {"r²SCAN": 0.229, "LAK": 0.227, "HSE06": 0.229}, {"note": "Its form leaves a lasting rearrangement of the film.", "r²SCAN": 0.181, "LAK": 0.178, "HSE06": 0.181}, {"note": "Its form leaves a lasting rearrangement of the film.", "r²SCAN": 0.249, "LAK": 0.248, "HSE06": 0.25}, {"r²SCAN": 0.286, "LAK": 0.286, "HSE06": 0.287}, {"r²SCAN": 0.258, "LAK": 0.258, "HSE06": 0.259}, {"note": "Its form leaves a lasting rearrangement of the film.", "HSE06": 0.28}, {"r²SCAN": 0.274, "LAK": 0.273, "HSE06": 0.276}, {"r²SCAN": 0.194, "LAK": 0.192, "HSE06": 0.194}]}, {"quantity": "the size of ²H's C_Q at a hydroxyl's H at charge −1 (with two electrons trapped on metals), in MHz", "methods_and_checks": ["Plane-wave PAW DFT in VASP 6.6.1, with the potentials In_d, Ga_d_GW, Zn, O and H, at 450 eV, in a periodic amorphous cell of about 72 metal atoms, made self-consistent at the one k-point (¼, ¼, ¼). Each run begins with a rough one in PBEsol, which in a charged cell gives a BRMIX warning, as it starts from neutral atoms. Every run is a single point at a structure that r²SCAN relaxed in our DFT code, in a cell that a learned potential had quenched. A defect's structure is a minimum from a search about one site. It needn't be the lowest there, nor its charge the stable one. The cell has one defect for about 100 O, and a uniform background cancels any charge. Its O are matched to the perfect film's by the least movement, which also names any vacant site, and a distance from the defect is from the nearest of that site and its H. r²SCAN and LAK are meta-GGAs, and HSE06 is a screened hybrid. A quadrupole coupling, as NMR sees it, is C_Q = eQV_zz/h, where V_zz is the largest principal value in size of the electric field gradient at the nucleus, with the atoms at rest and no spin. η is that tensor's asymmetry, from 0 to 1, and near 1 the sign of C_Q means little. Q is 2.85783 for ²H, −25.58 for ¹⁷O, 772 for ¹¹⁵In, 107 for ⁷¹Ga and 122 for ⁶⁷Zn, in mb (Pyykkö, Mol. Phys. 116, 1328, 2018), the last good to 8%. The cores are frozen, so their polarisation is left out. The atoms described are any H, any hydroxyl's O, the nearest metal to any H on metal and, where electrons are trapped, the nearby metal or pair of metals whose spheres gain most s electrons in r²SCAN. Beside an H, those must also match the metals that hold the electrons in our DFT code. If that leaves no O or no metal, the most changed one is added, which is that within 4 Å whose 1s level the defect moves most, up or down. In, Ga and Zn count as bonded to O within 2.65, 2.35 and 2.5 Å, and to H within 2.45, 2.2 and 2.25, and H to O within 1.3. Against PySCF's r²SCAN with all electrons in 11 small molecules, the gradients at In, Ga and Zn were on average 10 to 12% too small with the usual potentials, and 2 to 4% with semicore ones, which free the next s and p shells. With either they were about 4% too small at O, and 3% too large at H. In four cells of amorphous InGaZnO₄, semicore potentials raised In's by 10%, Ga's by 9% and Zn's by 4%. No value here is corrected for that. In five defects' cells with the usual potentials, a cutoff of 600 eV or four k-points moved an element's in r²SCAN by under 1% on average. No larger cell was tried, and no second code has repeated a film. Against seven measured couplings of Zn, Ga and O in crystalline oxides and hydroxides, r²SCAN's median miss was 20%, which misses our bar of 15%, LAK's 20% and HSE06's 18%. r²SCAN's were 20 to 26% too small at three Ga, 43% at the one Zn, and up to 17% too large at three O. With semicore potentials, which we tried afterwards, its median miss was 18%. We found none at In or H, or in a film."], "members": [{"note": "Its form is shallow in r²SCAN, and may ionise in a larger cell. Its form is of a sort that in HSE06 is almost never as stable as charge +1, except in Ga-rich films with no In.", "r²SCAN": 0.261, "LAK": 0.261, "HSE06": 0.262}, {"note": "Its form is shallow in r²SCAN, and may ionise in a larger cell. Its form leaves a lasting rearrangement of the film. Its form is of a sort that in HSE06 is almost never as stable as charge +1, except in Ga-rich films with no In.", "r²SCAN": 0.3, "LAK": 0.301, "HSE06": 0.302}, {"note": "Its form is of a sort that in HSE06 is almost never as stable as charge +1, except in Ga-rich films with no In."}, {"note": "Its form is shallow in r²SCAN, and may ionise in a larger cell. Its form is of a sort that in HSE06 is almost never as stable as charge +1, except in Ga-rich films with no In.", "r²SCAN": 0.285, "LAK": 0.286, "HSE06": 0.286}, {"note": "Its form is shallow in r²SCAN, and may ionise in a larger cell. Its form leaves a lasting rearrangement of the film. Its form is of a sort that in HSE06 is almost never as stable as charge +1, except in Ga-rich films with no In.", "r²SCAN": 0.238, "LAK": 0.237, "HSE06": 0.24}, {"note": "Its form is shallow in r²SCAN, and may ionise in a larger cell. Its form leaves a lasting rearrangement of the film. Its form is of a sort that in HSE06 is almost never as stable as charge +1, except in Ga-rich films with no In.", "r²SCAN": 0.295, "LAK": 0.296, "HSE06": 0.296}, {"note": "Its form is shallow in r²SCAN, and may ionise in a larger cell. Its form leaves a lasting rearrangement of the film. Its form is of a sort that in HSE06 is almost never as stable as charge +1, except in Ga-rich films with no In. Its form relaxes to another structure in HSE06.", "r²SCAN": 0.236, "LAK": 0.235, "HSE06": 0.237}, {"note": "Its form leaves a lasting rearrangement of the film. Its form is of a sort that in HSE06 is almost never as stable as charge +1, except in Ga-rich films with no In.", "r²SCAN": 0.241, "LAK": 0.24, "HSE06": 0.242}, {"note": "Its form is shallow in r²SCAN, and may ionise in a larger cell. Its form is of a sort that in HSE06 is almost never as stable as charge +1, except in Ga-rich films with no In.", "r²SCAN": 0.292, "LAK": 0.292, "HSE06": 0.294}, {"note": "Its form is shallow in r²SCAN, and may ionise in a larger cell. Its form is of a sort that in HSE06 is almost never as stable as charge +1, except in Ga-rich films with no In.", "r²SCAN": 0.298, "LAK": 0.299, "HSE06": 0.3}, {"note": "Its form is shallow in r²SCAN, and may ionise in a larger cell. Its form is of a sort that in HSE06 is almost never as stable as charge +1, except in Ga-rich films with no In.", "r²SCAN": 0.183, "LAK": 0.18, "HSE06": 0.184}, {"note": "Its form is shallow in r²SCAN, and may ionise in a larger cell. Its form is of a sort that in HSE06 is almost never as stable as charge +1, except in Ga-rich films with no In.", "r²SCAN": 0.185, "LAK": 0.183, "HSE06": 0.186}, {"note": "Its form is shallow in r²SCAN, and may ionise in a larger cell. Its form leaves a lasting rearrangement of the film. Its form is of a sort that in HSE06 is almost never as stable as charge +1, except in Ga-rich films with no In.", "r²SCAN": 0.236, "LAK": 0.235, "HSE06": 0.238}, {"note": "Its form is shallow in r²SCAN, and may ionise in a larger cell. Its form is of a sort that in HSE06 is almost never as stable as charge +1, except in Ga-rich films with no In.", "r²SCAN": 0.204, "LAK": 0.202, "HSE06": 0.205}, {"note": "Its form is of a sort that in HSE06 is almost never as stable as charge +1, except in Ga-rich films with no In.", "r²SCAN": 0.098, "LAK": 0.091, "HSE06": 0.096}, {"note": "Its form leaves a lasting rearrangement of the film. Its form is of a sort that in HSE06 is almost never as stable as charge +1, except in Ga-rich films with no In.", "r²SCAN": 0.213, "LAK": 0.211}, {"note": "Its form is shallow in r²SCAN, and may ionise in a larger cell. Its form is of a sort that in HSE06 is almost never as stable as charge +1, except in Ga-rich films with no In.", "r²SCAN": 0.208, "LAK": 0.206, "HSE06": 0.209}, {"note": "Its form is shallow in r²SCAN, and may ionise in a larger cell. Its form is of a sort that in HSE06 is almost never as stable as charge +1, except in Ga-rich films with no In.", "r²SCAN": 0.231, "LAK": 0.229, "HSE06": 0.233}, {"note": "Its form is shallow in r²SCAN, and may ionise in a larger cell. Its form leaves a lasting rearrangement of the film. Its form is of a sort that in HSE06 is almost never as stable as charge +1, except in Ga-rich films with no In.", "r²SCAN": 0.272, "LAK": 0.271, "HSE06": 0.274}, {"note": "Its form is of a sort that in HSE06 is almost never as stable as charge +1, except in Ga-rich films with no In.", "r²SCAN": 0.134, "LAK": 0.128, "HSE06": 0.134}, {"note": "Its form is shallow in r²SCAN, and may ionise in a larger cell. Its form lies over another that a wider search found at its site. Its form is of a sort that in HSE06 is almost never as stable as charge +1, except in Ga-rich films with no In.", "r²SCAN": 0.156, "LAK": 0.151, "HSE06": 0.157}, {"note": "Its form is of a sort that in HSE06 is almost never as stable as charge +1, except in Ga-rich films with no In.", "r²SCAN": 0.143, "LAK": 0.14, "HSE06": 0.142}, {"note": "Its form leaves a lasting rearrangement of the film. Its form is of a sort that in HSE06 is almost never as stable as charge +1, except in Ga-rich films with no In.", "r²SCAN": 0.286, "LAK": 0.285, "HSE06": 0.288}, {"note": "Its form is shallow in r²SCAN, and may ionise in a larger cell. Its form leaves a lasting rearrangement of the film. Its form is of a sort that in HSE06 is almost never as stable as charge +1, except in Ga-rich films with no In. Its form relaxes to another structure in HSE06.", "r²SCAN": 0.26, "LAK": 0.26, "HSE06": 0.262}, {"note": "Its form leaves a lasting rearrangement of the film. Its form is of a sort that in HSE06 is almost never as stable as charge +1, except in Ga-rich films with no In.", "r²SCAN": 0.161, "LAK": 0.157, "HSE06": 0.162}, {"note": "Its form is shallow in r²SCAN, and may ionise in a larger cell. Its form leaves a lasting rearrangement of the film. Its form lies over another that a wider search found at its site. Its form is of a sort that in HSE06 is almost never as stable as charge +1, except in Ga-rich films with no In.", "r²SCAN": 0.28, "LAK": 0.28, "HSE06": 0.282}, {"note": "Its form is of a sort that in HSE06 is almost never as stable as charge +1, except in Ga-rich films with no In.", "HSE06": 0.28}, {"note": "Its form leaves a lasting rearrangement of the film. Its form is of a sort that in HSE06 is almost never as stable as charge +1, except in Ga-rich films with no In.", "r²SCAN": 0.199, "LAK": 0.196, "HSE06": 0.2}, {"note": "Its form leaves a lasting rearrangement of the film. Its form lies over another that a wider search found at its site. Its form is of a sort that in HSE06 is almost never as stable as charge +1, except in Ga-rich films with no In.", "LAK": 0.212, "HSE06": 0.216}, {"note": "Its form is shallow in r²SCAN, and may ionise in a larger cell. Its form leaves a lasting rearrangement of the film. Its form is of a sort that in HSE06 is almost never as stable as charge +1, except in Ga-rich films with no In.", "r²SCAN": 0.216, "HSE06": 0.217}, {"note": "Its form leaves a lasting rearrangement of the film. Its form lies over another that a wider search found at its site. Its form is of a sort that in HSE06 is almost never as stable as charge +1, except in Ga-rich films with no In.", "r²SCAN": 0.238, "LAK": 0.237, "HSE06": 0.24}, {"note": "Its form is shallow in r²SCAN, and may ionise in a larger cell. Its form is of a sort that in HSE06 is almost never as stable as charge +1, except in Ga-rich films with no In.", "r²SCAN": 0.257, "LAK": 0.256, "HSE06": 0.26}]}, {"quantity": "the size of ¹¹⁵In's C_Q at a metal with a share of the trapped electrons at charge −1 (with two electrons trapped on metals), in MHz", "methods_and_checks": ["Plane-wave PAW DFT in VASP 6.6.1, with the potentials In_d, Ga_d_GW, Zn, O and H, at 450 eV, in a periodic amorphous cell of about 72 metal atoms, made self-consistent at the one k-point (¼, ¼, ¼). Each run begins with a rough one in PBEsol, which in a charged cell gives a BRMIX warning, as it starts from neutral atoms. Every run is a single point at a structure that r²SCAN relaxed in our DFT code, in a cell that a learned potential had quenched. A defect's structure is a minimum from a search about one site. It needn't be the lowest there, nor its charge the stable one. The cell has one defect for about 100 O, and a uniform background cancels any charge. Its O are matched to the perfect film's by the least movement, which also names any vacant site, and a distance from the defect is from the nearest of that site and its H. r²SCAN and LAK are meta-GGAs, and HSE06 is a screened hybrid. A quadrupole coupling, as NMR sees it, is C_Q = eQV_zz/h, where V_zz is the largest principal value in size of the electric field gradient at the nucleus, with the atoms at rest and no spin. η is that tensor's asymmetry, from 0 to 1, and near 1 the sign of C_Q means little. Q is 2.85783 for ²H, −25.58 for ¹⁷O, 772 for ¹¹⁵In, 107 for ⁷¹Ga and 122 for ⁶⁷Zn, in mb (Pyykkö, Mol. Phys. 116, 1328, 2018), the last good to 8%. The cores are frozen, so their polarisation is left out. The atoms described are any H, any hydroxyl's O, the nearest metal to any H on metal and, where electrons are trapped, the nearby metal or pair of metals whose spheres gain most s electrons in r²SCAN. Beside an H, those must also match the metals that hold the electrons in our DFT code. If that leaves no O or no metal, the most changed one is added, which is that within 4 Å whose 1s level the defect moves most, up or down. In, Ga and Zn count as bonded to O within 2.65, 2.35 and 2.5 Å, and to H within 2.45, 2.2 and 2.25, and H to O within 1.3. Against PySCF's r²SCAN with all electrons in 11 small molecules, the gradients at In, Ga and Zn were on average 10 to 12% too small with the usual potentials, and 2 to 4% with semicore ones, which free the next s and p shells. With either they were about 4% too small at O, and 3% too large at H. In four cells of amorphous InGaZnO₄, semicore potentials raised In's by 10%, Ga's by 9% and Zn's by 4%. No value here is corrected for that. In five defects' cells with the usual potentials, a cutoff of 600 eV or four k-points moved an element's in r²SCAN by under 1% on average. No larger cell was tried, and no second code has repeated a film. Against seven measured couplings of Zn, Ga and O in crystalline oxides and hydroxides, r²SCAN's median miss was 20%, which misses our bar of 15%, LAK's 20% and HSE06's 18%. r²SCAN's were 20 to 26% too small at three Ga, 43% at the one Zn, and up to 17% too large at three O. With semicore potentials, which we tried afterwards, its median miss was 18%. We found none at In or H, or in a film."], "members": [{"member": "cell 1, site 102, In 44 (4 O)", "note": "Its form is shallow in r²SCAN, and may ionise in a larger cell. Its form is of a sort that in HSE06 is almost never as stable as charge +1, except in Ga-rich films with no In.", "r²SCAN": 189.0, "LAK": 203.0, "HSE06": 210.0}, {"member": "cell 1, site 102, In 50 (3 O)", "note": "Its form is shallow in r²SCAN, and may ionise in a larger cell. Its form is of a sort that in HSE06 is almost never as stable as charge +1, except in Ga-rich films with no In.", "r²SCAN": 190.0, "LAK": 196.0, "HSE06": 200.0}, {"member": "cell 1, site 148, In 30 (4 O)", "note": "Its form is shallow in r²SCAN, and may ionise in a larger cell. Its form leaves a lasting rearrangement of the film. Its form is of a sort that in HSE06 is almost never as stable as charge +1, except in Ga-rich films with no In.", "r²SCAN": 227.0, "LAK": 236.0, "HSE06": 244.0}, {"member": "cell 1, site 148, In 31 (5 O)", "note": "Its form is shallow in r²SCAN, and may ionise in a larger cell. Its form leaves a lasting rearrangement of the film. Its form is of a sort that in HSE06 is almost never as stable as charge +1, except in Ga-rich films with no In.", "r²SCAN": 234.0, "LAK": 225.0, "HSE06": 244.0}, {"member": "cell 1, site 87, In 49 (3 O)", "note": "Its form is of a sort that in HSE06 is almost never as stable as charge +1, except in Ga-rich films with no In."}, {"member": "cell 1, site 98, In 22 (5 O)", "note": "Its form is shallow in r²SCAN, and may ionise in a larger cell. Its form is of a sort that in HSE06 is almost never as stable as charge +1, except in Ga-rich films with no In.", "r²SCAN": 99.0, "LAK": 94.0, "HSE06": 101.0}, {"member": "cell 1, site 98, In 52 (4 O)", "note": "Its form is shallow in r²SCAN, and may ionise in a larger cell. Its form is of a sort that in HSE06 is almost never as stable as charge +1, except in Ga-rich films with no In.", "r²SCAN": 153.0, "LAK": 162.0, "HSE06": 163.0}, {"note": "Its form is shallow in r²SCAN, and may ionise in a larger cell. Its form leaves a lasting rearrangement of the film. Its form is of a sort that in HSE06 is almost never as stable as charge +1, except in Ga-rich films with no In.", "r²SCAN": 167.0, "LAK": 179.0, "HSE06": 182.0}, {"note": "Its form is shallow in r²SCAN, and may ionise in a larger cell. Its form leaves a lasting rearrangement of the film. Its form is of a sort that in HSE06 is almost never as stable as charge +1, except in Ga-rich films with no In.", "r²SCAN": 196.0, "LAK": 179.0, "HSE06": 201.0}, {"member": "cell 2, site 144, In 13 (4 O)", "note": "Its form is shallow in r²SCAN, and may ionise in a larger cell. Its form leaves a lasting rearrangement of the film. Its form is of a sort that in HSE06 is almost never as stable as charge +1, except in Ga-rich films with no In.", "r²SCAN": 233.0, "LAK": 249.0, "HSE06": 258.0}, {"member": "cell 2, site 144, In 34 (4 O)", "note": "Its form is shallow in r²SCAN, and may ionise in a larger cell. Its form leaves a lasting rearrangement of the film. Its form is of a sort that in HSE06 is almost never as stable as charge +1, except in Ga-rich films with no In.", "r²SCAN": 67.0, "LAK": 58.0, "HSE06": 64.0}, {"member": "cell 2, site 74, In 13 (5 O)", "note": "Its form is shallow in r²SCAN, and may ionise in a larger cell. Its form leaves a lasting rearrangement of the film. Its form is of a sort that in HSE06 is almost never as stable as charge +1, except in Ga-rich films with no In. Its form relaxes to another structure in HSE06.", "r²SCAN": 224.0, "LAK": 233.0, "HSE06": 240.0}, {"member": "cell 2, site 74, In 34 (4 O)", "note": "Its form is shallow in r²SCAN, and may ionise in a larger cell. Its form leaves a lasting rearrangement of the film. Its form is of a sort that in HSE06 is almost never as stable as charge +1, except in Ga-rich films with no In. Its form relaxes to another structure in HSE06.", "r²SCAN": 156.0, "LAK": 149.0, "HSE06": 159.0}, {"member": "cell 2, site 76, In 44 (4 O)", "note": "Its form leaves a lasting rearrangement of the film. Its form is of a sort that in HSE06 is almost never as stable as charge +1, except in Ga-rich films with no In.", "r²SCAN": 518.0, "LAK": 529.0, "HSE06": 548.0}, {"member": "cell 3, site 103, In 5 (5 O)", "note": "Its form is shallow in r²SCAN, and may ionise in a larger cell. Its form is of a sort that in HSE06 is almost never as stable as charge +1, except in Ga-rich films with no In.", "r²SCAN": 207.0, "LAK": 226.0, "HSE06": 230.0}, {"member": "cell 3, site 103, In 51 (4 O)", "note": "Its form is shallow in r²SCAN, and may ionise in a larger cell. Its form is of a sort that in HSE06 is almost never as stable as charge +1, except in Ga-rich films with no In.", "r²SCAN": 250.0, "LAK": 257.0, "HSE06": 269.0}, {"member": "cell 3, site 142, In 0 (4 O)", "note": "Its form is shallow in r²SCAN, and may ionise in a larger cell. Its form is of a sort that in HSE06 is almost never as stable as charge +1, except in Ga-rich films with no In.", "r²SCAN": 290.0, "LAK": 309.0, "HSE06": 318.0}, {"member": "cell 3, site 144, In 37 (3 O)", "note": "Its form is shallow in r²SCAN, and may ionise in a larger cell. Its form is of a sort that in HSE06 is almost never as stable as charge +1, except in Ga-rich films with no In.", "r²SCAN": 463.0, "LAK": 484.0, "HSE06": 489.0}, {"member": "cell 4, site 122, In 18 (3 O)", "note": "Its form is shallow in r²SCAN, and may ionise in a larger cell. Its form is of a sort that in HSE06 is almost never as stable as charge +1, except in Ga-rich films with no In.", "LAK": 292.0, "HSE06": 302.0}, {"member": "cell 4, site 122, In 36 (4 O)", "note": "Its form is shallow in r²SCAN, and may ionise in a larger cell. Its form is of a sort that in HSE06 is almost never as stable as charge +1, except in Ga-rich films with no In.", "r²SCAN": 282.0, "LAK": 286.0, "HSE06": 300.0}, {"member": "cell 4, site 145, In 10 (4 O)", "note": "Its form is shallow in r²SCAN, and may ionise in a larger cell. Its form leaves a lasting rearrangement of the film. Its form is of a sort that in HSE06 is almost never as stable as charge +1, except in Ga-rich films with no In.", "r²SCAN": 274.0, "LAK": 296.0, "HSE06": 304.0}, {"member": "cell 4, site 145, In 43 (5 O)", "note": "Its form is shallow in r²SCAN, and may ionise in a larger cell. Its form leaves a lasting rearrangement of the film. Its form is of a sort that in HSE06 is almost never as stable as charge +1, except in Ga-rich films with no In.", "r²SCAN": 175.0, "LAK": 186.0, "HSE06": 192.0}, {"member": "cell 4, site 170, In 12 (5 O)", "note": "Its form is shallow in r²SCAN, and may ionise in a larger cell. Its form is of a sort that in HSE06 is almost never as stable as charge +1, except in Ga-rich films with no In.", "r²SCAN": 237.0, "LAK": 241.0, "HSE06": 249.0}, {"member": "cell 4, site 170, In 5 (4 O)", "note": "Its form is shallow in r²SCAN, and may ionise in a larger cell. Its form is of a sort that in HSE06 is almost never as stable as charge +1, except in Ga-rich films with no In.", "r²SCAN": 358.0, "LAK": 375.0, "HSE06": 389.0}, {"member": "cell 4, site 89, In 18 (3 O)", "note": "Its form is of a sort that in HSE06 is almost never as stable as charge +1, except in Ga-rich films with no In.", "r²SCAN": 356.0, "LAK": 358.0, "HSE06": 376.0}, {"member": "cell 5, site 174, In 26 (4 O)", "note": "Its form leaves a lasting rearrangement of the film. Its form is of a sort that in HSE06 is almost never as stable as charge +1, except in Ga-rich films with no In.", "r²SCAN": 332.0, "LAK": 338.0, "HSE06": 351.0}, {"member": "cell 5, site 174, In 43 (4 O)", "note": "Its form leaves a lasting rearrangement of the film. Its form is of a sort that in HSE06 is almost never as stable as charge +1, except in Ga-rich films with no In.", "r²SCAN": 225.0, "LAK": 227.0, "HSE06": 239.0}, {"member": "cell 5, site 78, In 19 (4 O)", "note": "Its form is shallow in r²SCAN, and may ionise in a larger cell. Its form is of a sort that in HSE06 is almost never as stable as charge +1, except in Ga-rich films with no In.", "r²SCAN": 238.0, "LAK": 244.0, "HSE06": 251.0}, {"member": "cell 5, site 78, In 41 (4 O)", "note": "Its form is shallow in r²SCAN, and may ionise in a larger cell. Its form is of a sort that in HSE06 is almost never as stable as charge +1, except in Ga-rich films with no In.", "r²SCAN": 266.0, "LAK": 284.0, "HSE06": 285.0}, {"member": "cell 5, site 89, In 29 (3 O)", "note": "Its form is shallow in r²SCAN, and may ionise in a larger cell. Its form leaves a lasting rearrangement of the film. Its form is of a sort that in HSE06 is almost never as stable as charge +1, except in Ga-rich films with no In.", "r²SCAN": 565.0, "LAK": 559.0, "HSE06": 594.0}, {"member": "cell 5, site 89, In 46 (4 O)", "note": "Its form is shallow in r²SCAN, and may ionise in a larger cell. Its form leaves a lasting rearrangement of the film. Its form is of a sort that in HSE06 is almost never as stable as charge +1, except in Ga-rich films with no In.", "r²SCAN": 190.0, "LAK": 199.0, "HSE06": 205.0}, {"member": "cell 6, site 129, In 14 (3 O)", "note": "Its form is of a sort that in HSE06 is almost never as stable as charge +1, except in Ga-rich films with no In.", "r²SCAN": 355.0, "LAK": 371.0, "HSE06": 376.0}, {"member": "cell 6, site 151, In 9 (5 O)", "note": "Its form is shallow in r²SCAN, and may ionise in a larger cell. Its form lies over another that a wider search found at its site. Its form is of a sort that in HSE06 is almost never as stable as charge +1, except in Ga-rich films with no In.", "r²SCAN": 289.0, "LAK": 296.0, "HSE06": 310.0}, {"member": "cell 6, site 169, In 24 (3 O)", "note": "Its form is of a sort that in HSE06 is almost never as stable as charge +1, except in Ga-rich films with no In.", "r²SCAN": 236.0, "LAK": 251.0, "HSE06": 253.0}, {"member": "cell 6, site 172, In 17 (5 O)", "note": "Its form leaves a lasting rearrangement of the film. Its form is of a sort that in HSE06 is almost never as stable as charge +1, except in Ga-rich films with no In.", "r²SCAN": 113.0, "LAK": 131.0, "HSE06": 123.0}, {"member": "cell 6, site 172, In 41 (4 O)", "note": "Its form leaves a lasting rearrangement of the film. Its form is of a sort that in HSE06 is almost never as stable as charge +1, except in Ga-rich films with no In.", "r²SCAN": 269.0, "LAK": 275.0, "HSE06": 282.0}, {"member": "cell 7, site 156, In 19 (3 O)", "note": "Its form leaves a lasting rearrangement of the film. Its form is of a sort that in HSE06 is almost never as stable as charge +1, except in Ga-rich films with no In.", "r²SCAN": 346.0, "LAK": 352.0, "HSE06": 365.0}, {"member": "cell 7, site 156, In 42 (4 O)", "note": "Its form leaves a lasting rearrangement of the film. Its form is of a sort that in HSE06 is almost never as stable as charge +1, except in Ga-rich films with no In.", "r²SCAN": 255.0, "LAK": 244.0, "HSE06": 267.0}, {"member": "cell 7, site 162, In 17 (5 O)", "note": "Its form is shallow in r²SCAN, and may ionise in a larger cell. Its form leaves a lasting rearrangement of the film. Its form lies over another that a wider search found at its site. Its form is of a sort that in HSE06 is almost never as stable as charge +1, except in Ga-rich films with no In.", "r²SCAN": 207.0, "LAK": 229.0, "HSE06": 228.0}, {"member": "cell 7, site 162, In 24 (5 O)", "note": "Its form is shallow in r²SCAN, and may ionise in a larger cell. Its form leaves a lasting rearrangement of the film. Its form lies over another that a wider search found at its site. Its form is of a sort that in HSE06 is almost never as stable as charge +1, except in Ga-rich films with no In.", "r²SCAN": 202.0, "LAK": 191.0, "HSE06": 209.0}, {"member": "cell 7, site 99, In 19 (4 O)", "note": "Its form is of a sort that in HSE06 is almost never as stable as charge +1, except in Ga-rich films with no In.", "r²SCAN": 341.0, "LAK": 354.0, "HSE06": 365.0}, {"member": "cell 7, site 99, In 50 (4 O)", "note": "Its form is of a sort that in HSE06 is almost never as stable as charge +1, except in Ga-rich films with no In.", "r²SCAN": 211.0, "LAK": 216.0, "HSE06": 225.0}, {"member": "cell 8, site 112, In 38 (5 O)", "note": "Its form leaves a lasting rearrangement of the film. Its form is of a sort that in HSE06 is almost never as stable as charge +1, except in Ga-rich films with no In.", "r²SCAN": 290.0, "LAK": 294.0, "HSE06": 306.0}, {"member": "cell 8, site 112, In 52 (3 O)", "note": "Its form leaves a lasting rearrangement of the film. Its form is of a sort that in HSE06 is almost never as stable as charge +1, except in Ga-rich films with no In.", "r²SCAN": 273.0, "LAK": 290.0, "HSE06": 290.0}, {"member": "cell 8, site 134, In 36 (4 O)", "note": "Its form leaves a lasting rearrangement of the film. Its form lies over another that a wider search found at its site. Its form is of a sort that in HSE06 is almost never as stable as charge +1, except in Ga-rich films with no In.", "r²SCAN": 416.0, "LAK": 430.0, "HSE06": 439.0}, {"member": "cell 8, site 134, from a search of the whole cell, In 7 (3 O)", "note": "Its form is shallow in r²SCAN, and may ionise in a larger cell. Its form leaves a lasting rearrangement of the film. Its form is of a sort that in HSE06 is almost never as stable as charge +1, except in Ga-rich films with no In.", "r²SCAN": 322.0, "LAK": 341.0, "HSE06": 346.0}, {"member": "cell 8, site 91, In 27 (5 O)", "note": "Its form is shallow in r²SCAN, and may ionise in a larger cell. Its form is of a sort that in HSE06 is almost never as stable as charge +1, except in Ga-rich films with no In.", "r²SCAN": 192.0, "LAK": 209.0, "HSE06": 212.0}, {"member": "cell 8, site 91, In 34 (4 O)", "note": "Its form is shallow in r²SCAN, and may ionise in a larger cell. Its form is of a sort that in HSE06 is almost never as stable as charge +1, except in Ga-rich films with no In.", "r²SCAN": 247.0, "LAK": 274.0, "HSE06": 276.0}]}, {"quantity": "the size of ¹¹⁵In's C_Q at the most changed metal within 4 Å at charge +1, in MHz", "methods_and_checks": ["Plane-wave PAW DFT in VASP 6.6.1, with the potentials In_d, Ga_d_GW, Zn, O and H, at 450 eV, in a periodic amorphous cell of about 72 metal atoms, made self-consistent at the one k-point (¼, ¼, ¼). Each run begins with a rough one in PBEsol, which in a charged cell gives a BRMIX warning, as it starts from neutral atoms. Every run is a single point at a structure that r²SCAN relaxed in our DFT code, in a cell that a learned potential had quenched. A defect's structure is a minimum from a search about one site. It needn't be the lowest there, nor its charge the stable one. The cell has one defect for about 100 O, and a uniform background cancels any charge. Its O are matched to the perfect film's by the least movement, which also names any vacant site, and a distance from the defect is from the nearest of that site and its H. r²SCAN and LAK are meta-GGAs, and HSE06 is a screened hybrid. A quadrupole coupling, as NMR sees it, is C_Q = eQV_zz/h, where V_zz is the largest principal value in size of the electric field gradient at the nucleus, with the atoms at rest and no spin. η is that tensor's asymmetry, from 0 to 1, and near 1 the sign of C_Q means little. Q is 2.85783 for ²H, −25.58 for ¹⁷O, 772 for ¹¹⁵In, 107 for ⁷¹Ga and 122 for ⁶⁷Zn, in mb (Pyykkö, Mol. Phys. 116, 1328, 2018), the last good to 8%. The cores are frozen, so their polarisation is left out. The atoms described are any H, any hydroxyl's O, the nearest metal to any H on metal and, where electrons are trapped, the nearby metal or pair of metals whose spheres gain most s electrons in r²SCAN. Beside an H, those must also match the metals that hold the electrons in our DFT code. If that leaves no O or no metal, the most changed one is added, which is that within 4 Å whose 1s level the defect moves most, up or down. In, Ga and Zn count as bonded to O within 2.65, 2.35 and 2.5 Å, and to H within 2.45, 2.2 and 2.25, and H to O within 1.3. Against PySCF's r²SCAN with all electrons in 11 small molecules, the gradients at In, Ga and Zn were on average 10 to 12% too small with the usual potentials, and 2 to 4% with semicore ones, which free the next s and p shells. With either they were about 4% too small at O, and 3% too large at H. In four cells of amorphous InGaZnO₄, semicore potentials raised In's by 10%, Ga's by 9% and Zn's by 4%. No value here is corrected for that. In five defects' cells with the usual potentials, a cutoff of 600 eV or four k-points moved an element's in r²SCAN by under 1% on average. No larger cell was tried, and no second code has repeated a film. Against seven measured couplings of Zn, Ga and O in crystalline oxides and hydroxides, r²SCAN's median miss was 20%, which misses our bar of 15%, LAK's 20% and HSE06's 18%. r²SCAN's were 20 to 26% too small at three Ga, 43% at the one Zn, and up to 17% too large at three O. With semicore potentials, which we tried afterwards, its median miss was 18%. We found none at In or H, or in a film."], "members": [{"member": "cell 1, site 102, In 52 (5 O)", "r²SCAN": 101.0, "LAK": 101.0, "HSE06": 106.0}, {"member": "cell 1, site 87, In 5 (5 O)", "r²SCAN": 104.0, "LAK": 103.0, "HSE06": 109.0}, {"member": "cell 1, site 98, In 24 (7 O)", "note": "Its form leaves a lasting rearrangement of the film. Its form lies over another that a wider search found at its site.", "r²SCAN": 112.0, "LAK": 112.0, "HSE06": 119.0}, {"note": "Its form leaves a lasting rearrangement of the film.", "r²SCAN": 271.0, "LAK": 268.0}, {"member": "cell 2, site 144, In 6 (6 O)", "note": "Its form leaves a lasting rearrangement of the film.", "r²SCAN": 213.0, "LAK": 211.0, "HSE06": 225.0}, {"member": "cell 3, site 103, In 38 (5 O)", "r²SCAN": 177.0, "LAK": 176.0, "HSE06": 186.0}, {"member": "cell 3, site 142, In 19 (6 O)", "r²SCAN": 185.0, "LAK": 182.0, "HSE06": 195.0}, {"member": "cell 3, site 144, In 1 (6 O)", "note": "Its form leaves a lasting rearrangement of the film.", "r²SCAN": 329.0, "LAK": 326.0, "HSE06": 348.0}, {"member": "cell 4, site 122, In 14 (6 O)", "note": "Its form leaves a lasting rearrangement of the film.", "r²SCAN": 242.0, "LAK": 241.0, "HSE06": 256.0}, {"member": "cell 4, site 145, In 38 (6 O)", "note": "Its form leaves a lasting rearrangement of the film.", "r²SCAN": 148.0, "LAK": 145.0, "HSE06": 154.0}, {"member": "cell 4, site 170, In 23 (6 O)", "note": "Its form lies over another that a wider search found at its site.", "r²SCAN": 152.0, "LAK": 150.0, "HSE06": 160.0}, {"member": "cell 4, site 170, from a later search, In 38 (6 O)", "note": "Its form leaves a lasting rearrangement of the film.", "r²SCAN": 176.0, "LAK": 174.0, "HSE06": 186.0}, {"member": "cell 4, site 89, In 32 (5 O)", "note": "Its form lies over another that a wider search found at its site.", "r²SCAN": 55.0, "HSE06": 60.0}, {"member": "cell 5, site 76, In 9 (6 O)", "r²SCAN": 135.0, "LAK": 134.0, "HSE06": 143.0}, {"member": "cell 5, site 89, In 42 (5 O)", "r²SCAN": 217.0, "LAK": 214.0, "HSE06": 231.0}, {"member": "cell 6, site 129, In 37 (5 O)", "r²SCAN": 205.0, "LAK": 202.0, "HSE06": 214.0}, {"member": "cell 6, site 169, In 15 (6 O)", "r²SCAN": 195.0, "LAK": 194.0, "HSE06": 205.0}, {"member": "cell 6, site 172, In 39 (6 O)", "r²SCAN": 144.0, "LAK": 144.0, "HSE06": 151.0}, {"member": "cell 7, site 149, In 3 (4 O)", "r²SCAN": 242.0, "LAK": 240.0, "HSE06": 256.0}, {"member": "cell 7, site 156, In 14 (6 O)", "note": "Its form leaves a lasting rearrangement of the film.", "r²SCAN": 118.0, "LAK": 116.0, "HSE06": 125.0}, {"member": "cell 7, site 99, In 12 (6 O)", "r²SCAN": 160.0, "LAK": 158.0, "HSE06": 168.0}, {"member": "cell 8, site 112, In 23 (6 O)", "r²SCAN": 148.0, "LAK": 147.0, "HSE06": 156.0}, {"member": "cell 8, site 134, In 1 (5 O)", "note": "Its form leaves a lasting rearrangement of the film.", "r²SCAN": 281.0, "LAK": 281.0, "HSE06": 293.0}, {"member": "cell 8, site 176, In 6 (6 O)", "r²SCAN": 174.0, "LAK": 173.0}, {"member": "cell 8, site 91, In 0 (5 O)", "r²SCAN": 229.0, "LAK": 227.0, "HSE06": 242.0}]}, {"quantity": "the size of ¹¹⁵In's C_Q at the nearest metal to an H on metal at charge −1, in MHz", "methods_and_checks": ["Plane-wave PAW DFT in VASP 6.6.1, with the potentials In_d, Ga_d_GW, Zn, O and H, at 450 eV, in a periodic amorphous cell of about 72 metal atoms, made self-consistent at the one k-point (¼, ¼, ¼). Each run begins with a rough one in PBEsol, which in a charged cell gives a BRMIX warning, as it starts from neutral atoms. Every run is a single point at a structure that r²SCAN relaxed in our DFT code, in a cell that a learned potential had quenched. A defect's structure is a minimum from a search about one site. It needn't be the lowest there, nor its charge the stable one. The cell has one defect for about 100 O, and a uniform background cancels any charge. Its O are matched to the perfect film's by the least movement, which also names any vacant site, and a distance from the defect is from the nearest of that site and its H. r²SCAN and LAK are meta-GGAs, and HSE06 is a screened hybrid. A quadrupole coupling, as NMR sees it, is C_Q = eQV_zz/h, where V_zz is the largest principal value in size of the electric field gradient at the nucleus, with the atoms at rest and no spin. η is that tensor's asymmetry, from 0 to 1, and near 1 the sign of C_Q means little. Q is 2.85783 for ²H, −25.58 for ¹⁷O, 772 for ¹¹⁵In, 107 for ⁷¹Ga and 122 for ⁶⁷Zn, in mb (Pyykkö, Mol. Phys. 116, 1328, 2018), the last good to 8%. The cores are frozen, so their polarisation is left out. The atoms described are any H, any hydroxyl's O, the nearest metal to any H on metal and, where electrons are trapped, the nearby metal or pair of metals whose spheres gain most s electrons in r²SCAN. Beside an H, those must also match the metals that hold the electrons in our DFT code. If that leaves no O or no metal, the most changed one is added, which is that within 4 Å whose 1s level the defect moves most, up or down. In, Ga and Zn count as bonded to O within 2.65, 2.35 and 2.5 Å, and to H within 2.45, 2.2 and 2.25, and H to O within 1.3. Against PySCF's r²SCAN with all electrons in 11 small molecules, the gradients at In, Ga and Zn were on average 10 to 12% too small with the usual potentials, and 2 to 4% with semicore ones, which free the next s and p shells. With either they were about 4% too small at O, and 3% too large at H. In four cells of amorphous InGaZnO₄, semicore potentials raised In's by 10%, Ga's by 9% and Zn's by 4%. No value here is corrected for that. In five defects' cells with the usual potentials, a cutoff of 600 eV or four k-points moved an element's in r²SCAN by under 1% on average. No larger cell was tried, and no second code has repeated a film. Against seven measured couplings of Zn, Ga and O in crystalline oxides and hydroxides, r²SCAN's median miss was 20%, which misses our bar of 15%, LAK's 20% and HSE06's 18%. r²SCAN's were 20 to 26% too small at three Ga, 43% at the one Zn, and up to 17% too large at three O. With semicore potentials, which we tried afterwards, its median miss was 18%. We found none at In or H, or in a film."], "members": [{"member": "cell 1, site 102, In 6 (4 O and 1 H)", "note": "Its form leaves a lasting rearrangement of the film. Its form is of a sort that usually isn't the lowest at this charge.", "r²SCAN": 247.0, "LAK": 244.0, "HSE06": 256.0}, {"member": "cell 1, site 148, In 19 (4 O and 1 H)", "note": "Its form leaves a lasting rearrangement of the film. Its form is of a sort that usually isn't the lowest at this charge. Its form relaxes to another structure in HSE06.", "r²SCAN": 534.0, "LAK": 526.0, "HSE06": 560.0}, {"member": "cell 1, site 87, In 49 (4 O and 1 H)", "note": "Its form lies over another that a wider search found at its site. Its form is of a sort that usually isn't the lowest at this charge.", "r²SCAN": 243.0, "LAK": 243.0, "HSE06": 257.0}, {"member": "cell 1, site 98, In 24 (5 O and 1 H)", "note": "Its form is of a sort that usually isn't the lowest at this charge.", "r²SCAN": 205.0, "LAK": 204.0, "HSE06": 216.0}, {"note": "Its form leaves a lasting rearrangement of the film. Its form is of a sort that usually isn't the lowest at this charge.", "r²SCAN": 189.0, "LAK": 185.0, "HSE06": 200.0}, {"member": "cell 2, site 144, In 13 (5 O and 1 H)", "note": "Its form leaves a lasting rearrangement of the film. Its form is of a sort that usually isn't the lowest at this charge.", "r²SCAN": 225.0, "LAK": 225.0, "HSE06": 234.0}, {"member": "cell 2, site 74, In 39 (5 O and 1 H)", "note": "Its form is of a sort that usually isn't the lowest at this charge.", "r²SCAN": 107.0, "LAK": 108.0, "HSE06": 114.0}, {"member": "cell 3, site 103, In 5 (5 O and 1 H)", "note": "Its form is of a sort that usually isn't the lowest at this charge.", "r²SCAN": 188.0, "LAK": 189.0, "HSE06": 194.0}, {"member": "cell 3, site 130, In 9 (6 O and 1 H)", "note": "Its form is of a sort that usually isn't the lowest at this charge.", "r²SCAN": 210.0, "LAK": 209.0, "HSE06": 219.0}, {"member": "cell 3, site 144, In 40 (5 O and 1 H)", "note": "Its form is of a sort that usually isn't the lowest at this charge.", "r²SCAN": 159.0, "LAK": 159.0, "HSE06": 165.0}, {"member": "cell 4, site 122, In 30 (4 O and 1 H)", "note": "Its form leaves a lasting rearrangement of the film. Its form is of a sort that usually isn't the lowest at this charge.", "r²SCAN": 287.0, "LAK": 287.0, "HSE06": 303.0}, {"member": "cell 4, site 145, In 41 (5 O and 1 H)", "note": "Its form is of a sort that usually isn't the lowest at this charge.", "HSE06": 92.0}, {"member": "cell 4, site 170, In 42 (5 O and 1 H)", "note": "Its form is of a sort that usually isn't the lowest at this charge.", "r²SCAN": 329.0, "LAK": 332.0, "HSE06": 345.0}, {"member": "cell 5, site 78, In 2 (6 O and 1 H)", "note": "Its form is of a sort that usually isn't the lowest at this charge.", "r²SCAN": 227.0, "LAK": 227.0, "HSE06": 237.0}, {"member": "cell 5, site 89, In 23 (4 O and 1 H)", "note": "Its form is of a sort that usually isn't the lowest at this charge.", "r²SCAN": 133.0, "LAK": 132.0, "HSE06": 139.0}, {"member": "cell 6, site 129, In 52 (4 O and 1 H)", "note": "Its form is of a sort that usually isn't the lowest at this charge.", "r²SCAN": 241.0, "LAK": 243.0, "HSE06": 251.0}, {"member": "cell 6, site 151, from a later search, In 30 (5 O and 1 H)", "note": "Its form leaves a lasting rearrangement of the film. Its form is of a sort that usually isn't the lowest at this charge.", "r²SCAN": 239.0, "LAK": 238.0, "HSE06": 249.0}, {"member": "cell 6, site 169, In 7 (5 O and 1 H)", "note": "Its form is of a sort that usually isn't the lowest at this charge.", "r²SCAN": 241.0, "LAK": 239.0, "HSE06": 251.0}, {"member": "cell 6, site 172, In 13 (5 O and 1 H)", "note": "Its form is of a sort that usually isn't the lowest at this charge.", "r²SCAN": 169.0, "LAK": 169.0, "HSE06": 177.0}, {"member": "cell 7, site 156, In 19 (4 O and 1 H)", "note": "Its form is of a sort that usually isn't the lowest at this charge.", "r²SCAN": 347.0, "LAK": 342.0, "HSE06": 367.0}, {"member": "cell 7, site 162, In 48 (5 O and 1 H)", "note": "Its form is shallow in r²SCAN, and may ionise in a larger cell. Its form is of a sort that usually isn't the lowest at this charge.", "r²SCAN": 273.0, "LAK": 272.0, "HSE06": 287.0}, {"member": "cell 7, site 99, In 2 (4 O and 1 H)", "note": "Its form leaves a lasting rearrangement of the film. Its form is of a sort that usually isn't the lowest at this charge.", "r²SCAN": 317.0, "LAK": 314.0, "HSE06": 332.0}, {"member": "cell 8, site 112, In 7 (5 O and 1 H)", "note": "Its form is of a sort that usually isn't the lowest at this charge.", "r²SCAN": 282.0, "LAK": 281.0, "HSE06": 294.0}, {"member": "cell 8, site 134, In 52 (4 O and 1 H)", "note": "Its form is of a sort that usually isn't the lowest at this charge.", "r²SCAN": 275.0, "LAK": 274.0, "HSE06": 284.0}, {"member": "cell 8, site 176, In 40 (4 O and 1 H)", "note": "Its form is of a sort that usually isn't the lowest at this charge.", "r²SCAN": 373.0, "LAK": 371.0, "HSE06": 390.0}, {"member": "cell 8, site 91, In 34 (5 O and 1 H)", "note": "Its form is of a sort that usually isn't the lowest at this charge.", "r²SCAN": 143.0, "LAK": 141.0, "HSE06": 152.0}]}, {"quantity": "the size of ¹⁷O's C_Q at the most changed O within 4 Å at charge −1, in MHz", "methods_and_checks": ["Plane-wave PAW DFT in VASP 6.6.1, with the potentials In_d, Ga_d_GW, Zn, O and H, at 450 eV, in a periodic amorphous cell of about 72 metal atoms, made self-consistent at the one k-point (¼, ¼, ¼). Each run begins with a rough one in PBEsol, which in a charged cell gives a BRMIX warning, as it starts from neutral atoms. Every run is a single point at a structure that r²SCAN relaxed in our DFT code, in a cell that a learned potential had quenched. A defect's structure is a minimum from a search about one site. It needn't be the lowest there, nor its charge the stable one. The cell has one defect for about 100 O, and a uniform background cancels any charge. Its O are matched to the perfect film's by the least movement, which also names any vacant site, and a distance from the defect is from the nearest of that site and its H. r²SCAN and LAK are meta-GGAs, and HSE06 is a screened hybrid. A quadrupole coupling, as NMR sees it, is C_Q = eQV_zz/h, where V_zz is the largest principal value in size of the electric field gradient at the nucleus, with the atoms at rest and no spin. η is that tensor's asymmetry, from 0 to 1, and near 1 the sign of C_Q means little. Q is 2.85783 for ²H, −25.58 for ¹⁷O, 772 for ¹¹⁵In, 107 for ⁷¹Ga and 122 for ⁶⁷Zn, in mb (Pyykkö, Mol. Phys. 116, 1328, 2018), the last good to 8%. The cores are frozen, so their polarisation is left out. The atoms described are any H, any hydroxyl's O, the nearest metal to any H on metal and, where electrons are trapped, the nearby metal or pair of metals whose spheres gain most s electrons in r²SCAN. Beside an H, those must also match the metals that hold the electrons in our DFT code. If that leaves no O or no metal, the most changed one is added, which is that within 4 Å whose 1s level the defect moves most, up or down. In, Ga and Zn count as bonded to O within 2.65, 2.35 and 2.5 Å, and to H within 2.45, 2.2 and 2.25, and H to O within 1.3. Against PySCF's r²SCAN with all electrons in 11 small molecules, the gradients at In, Ga and Zn were on average 10 to 12% too small with the usual potentials, and 2 to 4% with semicore ones, which free the next s and p shells. With either they were about 4% too small at O, and 3% too large at H. In four cells of amorphous InGaZnO₄, semicore potentials raised In's by 10%, Ga's by 9% and Zn's by 4%. No value here is corrected for that. In five defects' cells with the usual potentials, a cutoff of 600 eV or four k-points moved an element's in r²SCAN by under 1% on average. No larger cell was tried, and no second code has repeated a film. Against seven measured couplings of Zn, Ga and O in crystalline oxides and hydroxides, r²SCAN's median miss was 20%, which misses our bar of 15%, LAK's 20% and HSE06's 18%. r²SCAN's were 20 to 26% too small at three Ga, 43% at the one Zn, and up to 17% too large at three O. With semicore potentials, which we tried afterwards, its median miss was 18%. We found none at In or H, or in a film."], "members": [{"member": "cell 1, site 102, O 178 (In2Ga)", "note": "Its form leaves a lasting rearrangement of the film. Its form is of a sort that usually isn't the lowest at this charge.", "r²SCAN": 5.05, "LAK": 4.67, "HSE06": 5.31}, {"member": "cell 1, site 148, O 148 (InGa2)", "note": "Its form leaves a lasting rearrangement of the film. Its form is of a sort that usually isn't the lowest at this charge. Its form relaxes to another structure in HSE06.", "r²SCAN": 6.3, "LAK": 5.97, "HSE06": 6.54}, {"member": "cell 1, site 87, O 86 (In2Ga)", "note": "Its form lies over another that a wider search found at its site. Its form is of a sort that usually isn't the lowest at this charge.", "r²SCAN": 4.85, "LAK": 4.5, "HSE06": 5.03}, {"member": "cell 1, site 87, from a later search, O 140 (In4)", "note": "Its form leaves a lasting rearrangement of the film. Its form is of a sort that usually isn't the lowest at this charge.", "r²SCAN": 2.05, "LAK": 1.91, "HSE06": 2.15}, {"member": "cell 1, site 98, O 179 (In3)", "note": "Its form is of a sort that usually isn't the lowest at this charge.", "r²SCAN": 5.77, "LAK": 5.43, "HSE06": 5.98}, {"note": "Its form leaves a lasting rearrangement of the film. Its form is of a sort that usually isn't the lowest at this charge.", "r²SCAN": 2.26, "LAK": 2.14, "HSE06": 2.37}, {"member": "cell 2, site 144, O 75 (In2Ga)", "note": "Its form leaves a lasting rearrangement of the film. Its form is of a sort that usually isn't the lowest at this charge.", "r²SCAN": 4.35, "LAK": 4.04, "HSE06": 4.52}, {"member": "cell 2, site 74, O 111 (In3)", "note": "Its form is of a sort that usually isn't the lowest at this charge.", "r²SCAN": 5.57, "LAK": 5.2, "HSE06": 5.85}, {"member": "cell 2, site 76, O 171 (In3)", "note": "Its form leaves a lasting rearrangement of the film. Its form is of a sort that usually isn't the lowest at this charge.", "r²SCAN": 3.79, "LAK": 3.53, "HSE06": 4.01}, {"member": "cell 3, site 103, O 141 (In3Ga)", "note": "Its form is of a sort that usually isn't the lowest at this charge.", "r²SCAN": 2.94, "LAK": 2.7, "HSE06": 3.11}, {"member": "cell 3, site 130, O 160 (In4)", "note": "Its form is of a sort that usually isn't the lowest at this charge.", "r²SCAN": 3.19, "LAK": 2.99, "HSE06": 3.4}, {"member": "cell 3, site 142, O 94 (In2Ga)", "note": "Its form is of a sort that usually isn't the lowest at this charge.", "r²SCAN": 5.77, "LAK": 5.37, "HSE06": 6.09}, {"member": "cell 3, site 144, O 75 (In3Ga)", "note": "Its form is of a sort that usually isn't the lowest at this charge.", "r²SCAN": 2.98, "LAK": 2.87, "HSE06": 3.09}, {"member": "cell 4, site 122, O 122 (In2Ga)", "note": "Its form leaves a lasting rearrangement of the film. Its form is of a sort that usually isn't the lowest at this charge.", "r²SCAN": 5.44, "LAK": 5.17, "HSE06": 5.64}, {"member": "cell 4, site 145, O 177 (In4)", "note": "Its form is of a sort that usually isn't the lowest at this charge.", "r²SCAN": 2.98, "LAK": 2.82, "HSE06": 3.09}, {"member": "cell 4, site 170, O 166 (In4)", "note": "Its form is of a sort that usually isn't the lowest at this charge.", "r²SCAN": 2.36, "LAK": 2.16, "HSE06": 2.58}, {"member": "cell 4, site 89, O 161 (InGa2)", "note": "Its form leaves a lasting rearrangement of the film. Its form is of a sort that usually isn't the lowest at this charge.", "r²SCAN": 5.16, "LAK": 4.7, "HSE06": 5.41}, {"member": "cell 5, site 174, O 94 (In3)", "note": "Its form is of a sort that usually isn't the lowest at this charge.", "r²SCAN": 1.04, "LAK": 0.92, "HSE06": 1.14}, {"member": "cell 5, site 76, O 174 (In2Ga2)", "note": "Its form lies over another that a wider search found at its site. Its form is of a sort that usually isn't the lowest at this charge.", "r²SCAN": 1.9, "LAK": 1.79, "HSE06": 1.96}, {"member": "cell 5, site 78, O 150 (In3)", "note": "Its form is of a sort that usually isn't the lowest at this charge.", "r²SCAN": 6.11, "LAK": 5.68, "HSE06": 6.39}, {"member": "cell 5, site 89, O 79 (In3Ga)", "note": "Its form is of a sort that usually isn't the lowest at this charge.", "r²SCAN": 3.04, "LAK": 2.89, "HSE06": 3.13}, {"member": "cell 6, site 129, O 106 (In3)", "note": "Its form is of a sort that usually isn't the lowest at this charge.", "r²SCAN": 4.38, "LAK": 3.99, "HSE06": 4.68}, {"member": "cell 6, site 151, O 132 (In2Ga)", "note": "Its form lies over another that a wider search found at its site. Its form is of a sort that usually isn't the lowest at this charge.", "r²SCAN": 3.25, "LAK": 3.08, "HSE06": 3.43}, {"member": "cell 6, site 151, from a later search, O 151 (In2Ga)", "note": "Its form leaves a lasting rearrangement of the film. Its form is of a sort that usually isn't the lowest at this charge.", "r²SCAN": 5.19, "LAK": 4.74, "HSE06": 5.5}, {"member": "cell 6, site 169, O 161 (In4)", "note": "Its form is of a sort that usually isn't the lowest at this charge.", "r²SCAN": 2.43, "LAK": 2.32, "HSE06": 2.52}, {"member": "cell 6, site 172, O 111 (In3)", "note": "Its form is of a sort that usually isn't the lowest at this charge.", "r²SCAN": 4.86, "LAK": 4.56, "HSE06": 5.15}, {"member": "cell 7, site 149, O 128 (In3)", "note": "Its form leaves a lasting rearrangement of the film. Its form is of a sort that usually isn't the lowest at this charge.", "r²SCAN": 4.05, "LAK": 3.87, "HSE06": 4.19}, {"member": "cell 7, site 156, O 133 (In3)", "note": "Its form is of a sort that usually isn't the lowest at this charge.", "r²SCAN": 1.48, "LAK": 1.31, "HSE06": 1.61}, {"member": "cell 7, site 162, O 139 (In4)", "note": "Its form is shallow in r²SCAN, and may ionise in a larger cell. Its form is of a sort that usually isn't the lowest at this charge.", "r²SCAN": 3.51, "LAK": 3.37, "HSE06": 3.81}, {"member": "cell 7, site 99, O 101 (In2Ga2)", "note": "Its form leaves a lasting rearrangement of the film. Its form is of a sort that usually isn't the lowest at this charge.", "r²SCAN": 2.62, "LAK": 2.5, "HSE06": 2.71}, {"member": "cell 8, site 112, O 166 (InGa2)", "note": "Its form is of a sort that usually isn't the lowest at this charge.", "r²SCAN": 5.49, "LAK": 5.16, "HSE06": 5.71}, {"member": "cell 8, site 134, O 144 (In2Ga)", "note": "Its form is of a sort that usually isn't the lowest at this charge.", "r²SCAN": 4.18, "LAK": 3.91, "HSE06": 4.37}, {"member": "cell 8, site 176, O 164 (In3)", "note": "Its form is of a sort that usually isn't the lowest at this charge.", "r²SCAN": 3.79, "LAK": 3.49, "HSE06": 4.03}, {"member": "cell 8, site 91, O 143 (In4)", "note": "Its form is of a sort that usually isn't the lowest at this charge.", "r²SCAN": 1.93, "LAK": 1.71, "HSE06": 2.13}], "agreement": {"margin": 0.02, "all methods": {"on_each_member's_sign": {"agree": 34, "disagree": 0}, "on_each_pair's_order": {"agree": 547, "disagree": 4, "too_close_to_tell": 10}}, "LAK against r²SCAN": {"on_each_member's_sign": {"agree": 34, "disagree": 0}, "on_each_pair's_order": {"agree": 552, "disagree": 2, "too_close_to_tell": 7}, "mean_difference": -0.253, "mean_absolute_difference_as_percent_of_the_mean_size": 6.6, "mean_absolute_difference_in_changes_between_members_as_percent_of_their_mean_size": 7.5}, "HSE06 against r²SCAN": {"on_each_member's_sign": {"agree": 34, "disagree": 0}, "on_each_pair's_order": {"agree": 552, "disagree": 1, "too_close_to_tell": 8}, "mean_difference": 0.193, "mean_absolute_difference_as_percent_of_the_mean_size": 5.1, "mean_absolute_difference_in_changes_between_members_as_percent_of_their_mean_size": 5.1}}}, {"quantity": "the size of ¹⁷O's C_Q at a hydroxyl's O at charge +1, in MHz", "methods_and_checks": ["Plane-wave PAW DFT in VASP 6.6.1, with the potentials In_d, Ga_d_GW, Zn, O and H, at 450 eV, in a periodic amorphous cell of about 72 metal atoms, made self-consistent at the one k-point (¼, ¼, ¼). Each run begins with a rough one in PBEsol, which in a charged cell gives a BRMIX warning, as it starts from neutral atoms. Every run is a single point at a structure that r²SCAN relaxed in our DFT code, in a cell that a learned potential had quenched. A defect's structure is a minimum from a search about one site. It needn't be the lowest there, nor its charge the stable one. The cell has one defect for about 100 O, and a uniform background cancels any charge. Its O are matched to the perfect film's by the least movement, which also names any vacant site, and a distance from the defect is from the nearest of that site and its H. r²SCAN and LAK are meta-GGAs, and HSE06 is a screened hybrid. A quadrupole coupling, as NMR sees it, is C_Q = eQV_zz/h, where V_zz is the largest principal value in size of the electric field gradient at the nucleus, with the atoms at rest and no spin. η is that tensor's asymmetry, from 0 to 1, and near 1 the sign of C_Q means little. Q is 2.85783 for ²H, −25.58 for ¹⁷O, 772 for ¹¹⁵In, 107 for ⁷¹Ga and 122 for ⁶⁷Zn, in mb (Pyykkö, Mol. Phys. 116, 1328, 2018), the last good to 8%. The cores are frozen, so their polarisation is left out. The atoms described are any H, any hydroxyl's O, the nearest metal to any H on metal and, where electrons are trapped, the nearby metal or pair of metals whose spheres gain most s electrons in r²SCAN. Beside an H, those must also match the metals that hold the electrons in our DFT code. If that leaves no O or no metal, the most changed one is added, which is that within 4 Å whose 1s level the defect moves most, up or down. In, Ga and Zn count as bonded to O within 2.65, 2.35 and 2.5 Å, and to H within 2.45, 2.2 and 2.25, and H to O within 1.3. Against PySCF's r²SCAN with all electrons in 11 small molecules, the gradients at In, Ga and Zn were on average 10 to 12% too small with the usual potentials, and 2 to 4% with semicore ones, which free the next s and p shells. With either they were about 4% too small at O, and 3% too large at H. In four cells of amorphous InGaZnO₄, semicore potentials raised In's by 10%, Ga's by 9% and Zn's by 4%. No value here is corrected for that. In five defects' cells with the usual potentials, a cutoff of 600 eV or four k-points moved an element's in r²SCAN by under 1% on average. No larger cell was tried, and no second code has repeated a film. Against seven measured couplings of Zn, Ga and O in crystalline oxides and hydroxides, r²SCAN's median miss was 20%, which misses our bar of 15%, LAK's 20% and HSE06's 18%. r²SCAN's were 20 to 26% too small at three Ga, 43% at the one Zn, and up to 17% too large at three O. With semicore potentials, which we tried afterwards, its median miss was 18%. We found none at In or H, or in a film."], "members": [{"member": "cell 1, site 102, O 178 (In2Ga)", "r²SCAN": 4.2, "LAK": 4.54, "HSE06": 4.17}, {"member": "cell 1, site 148, O 142 (Ga2)", "r²SCAN": 6.68, "LAK": 6.49}, {"member": "cell 1, site 87, O 85 (In3)", "r²SCAN": 5.78, "LAK": 6.1, "HSE06": 5.71}, {"member": "cell 1, site 98, O 171 (In3)", "note": "Its form leaves a lasting rearrangement of the film. Its form lies over another that a wider search found at its site.", "r²SCAN": 6.15, "LAK": 6.43, "HSE06": 6.12}, {"note": "Its form leaves a lasting rearrangement of the film.", "r²SCAN": 4.73, "LAK": 4.96}, {"member": "cell 2, site 144, O 133 (In3)", "note": "Its form leaves a lasting rearrangement of the film.", "r²SCAN": 5.34, "LAK": 5.63, "HSE06": 5.34}, {"member": "cell 2, site 74, O 102 (In2Ga)", "note": "Its form leaves a lasting rearrangement of the film.", "r²SCAN": 6.37, "LAK": 6.56, "HSE06": 6.41}, {"member": "cell 2, site 76, O 106 (In2Ga)", "note": "Its form relaxes to another structure in HSE06.", "r²SCAN": 3.79, "LAK": 4.14, "HSE06": 3.69}, {"member": "cell 3, site 103, O 105 (In2Ga)", "r²SCAN": 4.89, "LAK": 5.19, "HSE06": 4.86}, {"member": "cell 3, site 130, O 150 (InGa)", "r²SCAN": 5.98, "LAK": 6.0, "HSE06": 6.11}, {"member": "cell 3, site 142, O 110 (In3)", "r²SCAN": 4.39, "HSE06": 4.33}, {"member": "cell 3, site 144, O 163 (In3)", "note": "Its form leaves a lasting rearrangement of the film.", "r²SCAN": 4.33, "LAK": 4.69, "HSE06": 4.26}, {"member": "cell 4, site 122, O 169 (In3)", "note": "Its form leaves a lasting rearrangement of the film.", "r²SCAN": 3.79, "LAK": 4.12, "HSE06": 3.75}, {"member": "cell 4, site 145, O 101 (In2)", "note": "Its form leaves a lasting rearrangement of the film.", "r²SCAN": 6.87, "LAK": 7.16, "HSE06": 6.86}, {"member": "cell 4, site 170, O 170 (In3)", "note": "Its form lies over another that a wider search found at its site.", "r²SCAN": 4.89, "LAK": 5.24, "HSE06": 4.83}, {"member": "cell 4, site 170, from a later search, O 128 (In3)", "note": "Its form leaves a lasting rearrangement of the film.", "r²SCAN": 5.49, "LAK": 5.74, "HSE06": 5.52}, {"member": "cell 4, site 89, O 125 (In3)", "note": "Its form lies over another that a wider search found at its site.", "r²SCAN": 5.65, "LAK": 5.9, "HSE06": 5.65}, {"member": "cell 5, site 174, O 129 (In2Ga)", "r²SCAN": 6.06, "LAK": 6.34, "HSE06": 5.99}, {"member": "cell 5, site 76, O 177 (In2Ga)", "r²SCAN": 5.93, "LAK": 6.3, "HSE06": 5.89}, {"member": "cell 5, site 78, O 77 (InGa2)", "LAK": 5.11, "HSE06": 4.78}, {"member": "cell 5, site 89, O 154 (In3)", "r²SCAN": 3.54, "LAK": 3.79, "HSE06": 3.56}, {"member": "cell 6, site 129, O 112 (In3)", "r²SCAN": 5.94, "LAK": 6.33, "HSE06": 5.9}, {"member": "cell 6, site 151, O 84 (InGa)", "r²SCAN": 5.95, "LAK": 6.07, "HSE06": 6.09}, {"member": "cell 6, site 169, O 169 (In3)", "r²SCAN": 5.56, "LAK": 5.81, "HSE06": 5.6}, {"member": "cell 6, site 172, O 164 (In2Ga)", "r²SCAN": 5.85, "LAK": 6.17, "HSE06": 5.84}, {"member": "cell 7, site 149, O 85 (In2Ga)", "r²SCAN": 5.22, "LAK": 5.5, "HSE06": 5.22}, {"member": "cell 7, site 156, O 154 (In3)", "note": "Its form leaves a lasting rearrangement of the film.", "r²SCAN": 3.73, "LAK": 4.05, "HSE06": 3.7}, {"member": "cell 7, site 162, O 165 (InGa)", "note": "Its form leaves a lasting rearrangement of the film.", "r²SCAN": 5.59, "LAK": 5.51, "HSE06": 5.74}, {"member": "cell 7, site 99, O 99 (In3)", "r²SCAN": 6.27, "LAK": 6.54, "HSE06": 6.21}, {"member": "cell 8, site 112, O 110 (In3)", "r²SCAN": 5.78, "LAK": 6.1, "HSE06": 5.73}, {"member": "cell 8, site 134, O 75 (In2)", "note": "Its form leaves a lasting rearrangement of the film.", "r²SCAN": 5.49, "LAK": 5.86, "HSE06": 5.45}, {"member": "cell 8, site 176, O 176 (In3)", "r²SCAN": 5.77, "LAK": 6.14, "HSE06": 5.71}, {"member": "cell 8, site 91, O 135 (In2Ga)", "r²SCAN": 4.45, "LAK": 4.77, "HSE06": 4.42}]}, {"quantity": "the size of ¹⁷O's C_Q at a hydroxyl's O at charge −1 (with two electrons trapped on metals), in MHz", "methods_and_checks": ["Plane-wave PAW DFT in VASP 6.6.1, with the potentials In_d, Ga_d_GW, Zn, O and H, at 450 eV, in a periodic amorphous cell of about 72 metal atoms, made self-consistent at the one k-point (¼, ¼, ¼). Each run begins with a rough one in PBEsol, which in a charged cell gives a BRMIX warning, as it starts from neutral atoms. Every run is a single point at a structure that r²SCAN relaxed in our DFT code, in a cell that a learned potential had quenched. A defect's structure is a minimum from a search about one site. It needn't be the lowest there, nor its charge the stable one. The cell has one defect for about 100 O, and a uniform background cancels any charge. Its O are matched to the perfect film's by the least movement, which also names any vacant site, and a distance from the defect is from the nearest of that site and its H. r²SCAN and LAK are meta-GGAs, and HSE06 is a screened hybrid. A quadrupole coupling, as NMR sees it, is C_Q = eQV_zz/h, where V_zz is the largest principal value in size of the electric field gradient at the nucleus, with the atoms at rest and no spin. η is that tensor's asymmetry, from 0 to 1, and near 1 the sign of C_Q means little. Q is 2.85783 for ²H, −25.58 for ¹⁷O, 772 for ¹¹⁵In, 107 for ⁷¹Ga and 122 for ⁶⁷Zn, in mb (Pyykkö, Mol. Phys. 116, 1328, 2018), the last good to 8%. The cores are frozen, so their polarisation is left out. The atoms described are any H, any hydroxyl's O, the nearest metal to any H on metal and, where electrons are trapped, the nearby metal or pair of metals whose spheres gain most s electrons in r²SCAN. Beside an H, those must also match the metals that hold the electrons in our DFT code. If that leaves no O or no metal, the most changed one is added, which is that within 4 Å whose 1s level the defect moves most, up or down. In, Ga and Zn count as bonded to O within 2.65, 2.35 and 2.5 Å, and to H within 2.45, 2.2 and 2.25, and H to O within 1.3. Against PySCF's r²SCAN with all electrons in 11 small molecules, the gradients at In, Ga and Zn were on average 10 to 12% too small with the usual potentials, and 2 to 4% with semicore ones, which free the next s and p shells. With either they were about 4% too small at O, and 3% too large at H. In four cells of amorphous InGaZnO₄, semicore potentials raised In's by 10%, Ga's by 9% and Zn's by 4%. No value here is corrected for that. In five defects' cells with the usual potentials, a cutoff of 600 eV or four k-points moved an element's in r²SCAN by under 1% on average. No larger cell was tried, and no second code has repeated a film. Against seven measured couplings of Zn, Ga and O in crystalline oxides and hydroxides, r²SCAN's median miss was 20%, which misses our bar of 15%, LAK's 20% and HSE06's 18%. r²SCAN's were 20 to 26% too small at three Ga, 43% at the one Zn, and up to 17% too large at three O. With semicore potentials, which we tried afterwards, its median miss was 18%. We found none at In or H, or in a film."], "members": [{"member": "cell 1, site 102, O 73 (In3)", "note": "Its form is shallow in r²SCAN, and may ionise in a larger cell. Its form is of a sort that in HSE06 is almost never as stable as charge +1, except in Ga-rich films with no In.", "r²SCAN": 4.9, "LAK": 5.2, "HSE06": 4.85}, {"member": "cell 1, site 148, O 95 (In2Ga)", "note": "Its form is shallow in r²SCAN, and may ionise in a larger cell. Its form leaves a lasting rearrangement of the film. Its form is of a sort that in HSE06 is almost never as stable as charge +1, except in Ga-rich films with no In.", "r²SCAN": 6.86, "LAK": 7.15, "HSE06": 6.87}, {"member": "cell 1, site 87, O 86 (InGa)", "note": "Its form is of a sort that in HSE06 is almost never as stable as charge +1, except in Ga-rich films with no In."}, {"member": "cell 1, site 98, O 179 (In2)", "note": "Its form is shallow in r²SCAN, and may ionise in a larger cell. Its form is of a sort that in HSE06 is almost never as stable as charge +1, except in Ga-rich films with no In.", "r²SCAN": 6.83, "LAK": 7.11, "HSE06": 6.78}, {"note": "Its form is shallow in r²SCAN, and may ionise in a larger cell. Its form leaves a lasting rearrangement of the film. Its form is of a sort that in HSE06 is almost never as stable as charge +1, except in Ga-rich films with no In.", "r²SCAN": 5.81, "LAK": 6.17, "HSE06": 5.82}, {"member": "cell 2, site 144, O 93 (InGa2)", "note": "Its form is shallow in r²SCAN, and may ionise in a larger cell. Its form leaves a lasting rearrangement of the film. Its form is of a sort that in HSE06 is almost never as stable as charge +1, except in Ga-rich films with no In.", "r²SCAN": 6.42, "LAK": 6.78, "HSE06": 6.43}, {"member": "cell 2, site 74, O 111 (In2)", "note": "Its form is shallow in r²SCAN, and may ionise in a larger cell. Its form leaves a lasting rearrangement of the film. Its form is of a sort that in HSE06 is almost never as stable as charge +1, except in Ga-rich films with no In. Its form relaxes to another structure in HSE06.", "r²SCAN": 5.29, "LAK": 5.49, "HSE06": 5.39}, {"member": "cell 2, site 76, O 145 (In2)", "note": "Its form leaves a lasting rearrangement of the film. Its form is of a sort that in HSE06 is almost never as stable as charge +1, except in Ga-rich films with no In.", "r²SCAN": 5.77, "LAK": 6.02, "HSE06": 5.78}, {"member": "cell 3, site 103, O 128 (In2)", "note": "Its form is shallow in r²SCAN, and may ionise in a larger cell. Its form is of a sort that in HSE06 is almost never as stable as charge +1, except in Ga-rich films with no In.", "r²SCAN": 5.79, "LAK": 6.16, "HSE06": 5.86}, {"member": "cell 3, site 142, O 168 (In2)", "note": "Its form is shallow in r²SCAN, and may ionise in a larger cell. Its form is of a sort that in HSE06 is almost never as stable as charge +1, except in Ga-rich films with no In.", "r²SCAN": 7.34, "LAK": 7.72, "HSE06": 7.36}, {"member": "cell 3, site 144, O 112 (In3)", "note": "Its form is shallow in r²SCAN, and may ionise in a larger cell. Its form is of a sort that in HSE06 is almost never as stable as charge +1, except in Ga-rich films with no In.", "r²SCAN": 4.66, "LAK": 4.67, "HSE06": 4.78}, {"member": "cell 4, site 122, O 127 (In2Ga)", "note": "Its form is shallow in r²SCAN, and may ionise in a larger cell. Its form is of a sort that in HSE06 is almost never as stable as charge +1, except in Ga-rich films with no In.", "r²SCAN": 4.63, "LAK": 4.8, "HSE06": 4.92}, {"member": "cell 4, site 145, O 145 (In3)", "note": "Its form is shallow in r²SCAN, and may ionise in a larger cell. Its form leaves a lasting rearrangement of the film. Its form is of a sort that in HSE06 is almost never as stable as charge +1, except in Ga-rich films with no In.", "r²SCAN": 6.11, "LAK": 6.45, "HSE06": 6.04}, {"member": "cell 4, site 170, O 160 (In3)", "note": "Its form is shallow in r²SCAN, and may ionise in a larger cell. Its form is of a sort that in HSE06 is almost never as stable as charge +1, except in Ga-rich films with no In.", "r²SCAN": 4.13, "LAK": 4.5, "HSE06": 4.17}, {"member": "cell 4, site 89, O 173 (In3)", "note": "Its form is of a sort that in HSE06 is almost never as stable as charge +1, except in Ga-rich films with no In.", "r²SCAN": 1.35, "LAK": 1.4, "HSE06": 1.4}, {"member": "cell 5, site 174, O 105 (InGa)", "note": "Its form leaves a lasting rearrangement of the film. Its form is of a sort that in HSE06 is almost never as stable as charge +1, except in Ga-rich films with no In.", "r²SCAN": 5.36, "LAK": 5.16, "HSE06": 5.54}, {"member": "cell 5, site 76, O 124 (In2Ga)", "note": "Its form is shallow in r²SCAN, and may ionise in a larger cell. Its form is of a sort that in HSE06 is almost never as stable as charge +1, except in Ga-rich films with no In.", "r²SCAN": 5.62, "LAK": 5.57, "HSE06": 5.7}, {"member": "cell 5, site 78, O 111 (In2)", "note": "Its form is shallow in r²SCAN, and may ionise in a larger cell. Its form is of a sort that in HSE06 is almost never as stable as charge +1, except in Ga-rich films with no In.", "r²SCAN": 4.51, "LAK": 4.83, "HSE06": 4.51}, {"member": "cell 5, site 89, O 123 (In3)", "note": "Its form is shallow in r²SCAN, and may ionise in a larger cell. Its form leaves a lasting rearrangement of the film. Its form is of a sort that in HSE06 is almost never as stable as charge +1, except in Ga-rich films with no In.", "r²SCAN": 5.64, "LAK": 5.99, "HSE06": 5.59}, {"member": "cell 6, site 129, O 112 (In3)", "note": "Its form is of a sort that in HSE06 is almost never as stable as charge +1, except in Ga-rich films with no In.", "r²SCAN": 3.11, "LAK": 3.46, "HSE06": 3.02}, {"member": "cell 6, site 151, O 84 (InGa)", "note": "Its form is shallow in r²SCAN, and may ionise in a larger cell. Its form lies over another that a wider search found at its site. Its form is of a sort that in HSE06 is almost never as stable as charge +1, except in Ga-rich films with no In.", "r²SCAN": 4.94, "HSE06": 5.02}, {"member": "cell 6, site 169, O 161 (In2)", "note": "Its form is of a sort that in HSE06 is almost never as stable as charge +1, except in Ga-rich films with no In.", "r²SCAN": 6.31, "LAK": 6.12, "HSE06": 6.47}, {"member": "cell 6, site 172, O 105 (In2Ga)", "note": "Its form leaves a lasting rearrangement of the film. Its form is of a sort that in HSE06 is almost never as stable as charge +1, except in Ga-rich films with no In.", "r²SCAN": 6.62, "LAK": 6.96, "HSE06": 6.54}, {"member": "cell 7, site 149, O 149 (In2Ga)", "note": "Its form is shallow in r²SCAN, and may ionise in a larger cell. Its form leaves a lasting rearrangement of the film. Its form is of a sort that in HSE06 is almost never as stable as charge +1, except in Ga-rich films with no In. Its form relaxes to another structure in HSE06.", "r²SCAN": 5.21, "LAK": 5.46, "HSE06": 5.19}, {"member": "cell 7, site 156, O 154 (In3)", "note": "Its form leaves a lasting rearrangement of the film. Its form is of a sort that in HSE06 is almost never as stable as charge +1, except in Ga-rich films with no In.", "r²SCAN": 3.66, "LAK": 4.0, "HSE06": 3.61}, {"member": "cell 7, site 162, O 83 (In2)", "note": "Its form is shallow in r²SCAN, and may ionise in a larger cell. Its form leaves a lasting rearrangement of the film. Its form lies over another that a wider search found at its site. Its form is of a sort that in HSE06 is almost never as stable as charge +1, except in Ga-rich films with no In.", "r²SCAN": 6.12, "LAK": 6.53, "HSE06": 6.02}, {"member": "cell 7, site 99, O 164 (In2)", "note": "Its form is of a sort that in HSE06 is almost never as stable as charge +1, except in Ga-rich films with no In.", "r²SCAN": 6.59, "LAK": 6.91, "HSE06": 6.54}, {"member": "cell 8, site 112, O 149 (InGa)", "note": "Its form leaves a lasting rearrangement of the film. Its form is of a sort that in HSE06 is almost never as stable as charge +1, except in Ga-rich films with no In.", "r²SCAN": 3.32, "LAK": 3.56, "HSE06": 3.39}, {"member": "cell 8, site 134, O 111 (In2)", "note": "Its form leaves a lasting rearrangement of the film. Its form lies over another that a wider search found at its site. Its form is of a sort that in HSE06 is almost never as stable as charge +1, except in Ga-rich films with no In.", "r²SCAN": 4.61, "LAK": 4.95, "HSE06": 4.63}, {"member": "cell 8, site 134, from a search of the whole cell, O 75 (In2)", "note": "Its form is shallow in r²SCAN, and may ionise in a larger cell. Its form leaves a lasting rearrangement of the film. Its form is of a sort that in HSE06 is almost never as stable as charge +1, except in Ga-rich films with no In.", "r²SCAN": 6.43, "LAK": 6.16, "HSE06": 6.67}, {"member": "cell 8, site 176, O 99 (In2)", "note": "Its form leaves a lasting rearrangement of the film. Its form lies over another that a wider search found at its site. Its form is of a sort that in HSE06 is almost never as stable as charge +1, except in Ga-rich films with no In.", "r²SCAN": 5.93, "LAK": 5.81, "HSE06": 6.11}, {"member": "cell 8, site 91, O 145 (In3)", "note": "Its form is shallow in r²SCAN, and may ionise in a larger cell. Its form is of a sort that in HSE06 is almost never as stable as charge +1, except in Ga-rich films with no In.", "r²SCAN": 5.15, "LAK": 5.59, "HSE06": 5.1}]}, {"quantity": "the size of ⁷¹Ga's C_Q at the most changed metal within 4 Å at charge +1, in MHz", "methods_and_checks": ["Plane-wave PAW DFT in VASP 6.6.1, with the potentials In_d, Ga_d_GW, Zn, O and H, at 450 eV, in a periodic amorphous cell of about 72 metal atoms, made self-consistent at the one k-point (¼, ¼, ¼). Each run begins with a rough one in PBEsol, which in a charged cell gives a BRMIX warning, as it starts from neutral atoms. Every run is a single point at a structure that r²SCAN relaxed in our DFT code, in a cell that a learned potential had quenched. A defect's structure is a minimum from a search about one site. It needn't be the lowest there, nor its charge the stable one. The cell has one defect for about 100 O, and a uniform background cancels any charge. Its O are matched to the perfect film's by the least movement, which also names any vacant site, and a distance from the defect is from the nearest of that site and its H. r²SCAN and LAK are meta-GGAs, and HSE06 is a screened hybrid. A quadrupole coupling, as NMR sees it, is C_Q = eQV_zz/h, where V_zz is the largest principal value in size of the electric field gradient at the nucleus, with the atoms at rest and no spin. η is that tensor's asymmetry, from 0 to 1, and near 1 the sign of C_Q means little. Q is 2.85783 for ²H, −25.58 for ¹⁷O, 772 for ¹¹⁵In, 107 for ⁷¹Ga and 122 for ⁶⁷Zn, in mb (Pyykkö, Mol. Phys. 116, 1328, 2018), the last good to 8%. The cores are frozen, so their polarisation is left out. The atoms described are any H, any hydroxyl's O, the nearest metal to any H on metal and, where electrons are trapped, the nearby metal or pair of metals whose spheres gain most s electrons in r²SCAN. Beside an H, those must also match the metals that hold the electrons in our DFT code. If that leaves no O or no metal, the most changed one is added, which is that within 4 Å whose 1s level the defect moves most, up or down. In, Ga and Zn count as bonded to O within 2.65, 2.35 and 2.5 Å, and to H within 2.45, 2.2 and 2.25, and H to O within 1.3. Against PySCF's r²SCAN with all electrons in 11 small molecules, the gradients at In, Ga and Zn were on average 10 to 12% too small with the usual potentials, and 2 to 4% with semicore ones, which free the next s and p shells. With either they were about 4% too small at O, and 3% too large at H. In four cells of amorphous InGaZnO₄, semicore potentials raised In's by 10%, Ga's by 9% and Zn's by 4%. No value here is corrected for that. In five defects' cells with the usual potentials, a cutoff of 600 eV or four k-points moved an element's in r²SCAN by under 1% on average. No larger cell was tried, and no second code has repeated a film. Against seven measured couplings of Zn, Ga and O in crystalline oxides and hydroxides, r²SCAN's median miss was 20%, which misses our bar of 15%, LAK's 20% and HSE06's 18%. r²SCAN's were 20 to 26% too small at three Ga, 43% at the one Zn, and up to 17% too large at three O. With semicore potentials, which we tried afterwards, its median miss was 18%. We found none at In or H, or in a film."], "members": [{"member": "cell 1, site 148, Ga 63 (5 O)", "r²SCAN": 12.9, "LAK": 12.9, "HSE06": 13.2}, {"member": "cell 2, site 74, Ga 61 (4 O)", "note": "Its form leaves a lasting rearrangement of the film.", "r²SCAN": 20.2, "LAK": 20.4, "HSE06": 21.1}, {"member": "cell 2, site 76, Ga 64 (5 O)", "note": "Its form relaxes to another structure in HSE06.", "r²SCAN": 20.1, "LAK": 20.1, "HSE06": 20.7}, {"member": "cell 3, site 130, Ga 62 (4 O)", "r²SCAN": 14.0, "HSE06": 14.9}, {"member": "cell 5, site 174, Ga 61 (4 O)", "r²SCAN": 22.7, "LAK": 22.8, "HSE06": 23.5}, {"member": "cell 5, site 78, Ga 64 (5 O)", "r²SCAN": 16.1, "LAK": 16.3, "HSE06": 16.6}, {"member": "cell 6, site 151, Ga 58 (6 O)", "r²SCAN": 15.8, "LAK": 16.0, "HSE06": 16.3}, {"member": "cell 7, site 162, Ga 64 (4 O)", "note": "Its form leaves a lasting rearrangement of the film.", "r²SCAN": 26.2, "LAK": 26.5, "HSE06": 27.0}]}, {"quantity": "the size of ⁷¹Ga's C_Q at a metal with a share of the trapped electrons at charge −1 (with two electrons trapped on metals), in MHz", "methods_and_checks": ["Plane-wave PAW DFT in VASP 6.6.1, with the potentials In_d, Ga_d_GW, Zn, O and H, at 450 eV, in a periodic amorphous cell of about 72 metal atoms, made self-consistent at the one k-point (¼, ¼, ¼). Each run begins with a rough one in PBEsol, which in a charged cell gives a BRMIX warning, as it starts from neutral atoms. Every run is a single point at a structure that r²SCAN relaxed in our DFT code, in a cell that a learned potential had quenched. A defect's structure is a minimum from a search about one site. It needn't be the lowest there, nor its charge the stable one. The cell has one defect for about 100 O, and a uniform background cancels any charge. Its O are matched to the perfect film's by the least movement, which also names any vacant site, and a distance from the defect is from the nearest of that site and its H. r²SCAN and LAK are meta-GGAs, and HSE06 is a screened hybrid. A quadrupole coupling, as NMR sees it, is C_Q = eQV_zz/h, where V_zz is the largest principal value in size of the electric field gradient at the nucleus, with the atoms at rest and no spin. η is that tensor's asymmetry, from 0 to 1, and near 1 the sign of C_Q means little. Q is 2.85783 for ²H, −25.58 for ¹⁷O, 772 for ¹¹⁵In, 107 for ⁷¹Ga and 122 for ⁶⁷Zn, in mb (Pyykkö, Mol. Phys. 116, 1328, 2018), the last good to 8%. The cores are frozen, so their polarisation is left out. The atoms described are any H, any hydroxyl's O, the nearest metal to any H on metal and, where electrons are trapped, the nearby metal or pair of metals whose spheres gain most s electrons in r²SCAN. Beside an H, those must also match the metals that hold the electrons in our DFT code. If that leaves no O or no metal, the most changed one is added, which is that within 4 Å whose 1s level the defect moves most, up or down. In, Ga and Zn count as bonded to O within 2.65, 2.35 and 2.5 Å, and to H within 2.45, 2.2 and 2.25, and H to O within 1.3. Against PySCF's r²SCAN with all electrons in 11 small molecules, the gradients at In, Ga and Zn were on average 10 to 12% too small with the usual potentials, and 2 to 4% with semicore ones, which free the next s and p shells. With either they were about 4% too small at O, and 3% too large at H. In four cells of amorphous InGaZnO₄, semicore potentials raised In's by 10%, Ga's by 9% and Zn's by 4%. No value here is corrected for that. In five defects' cells with the usual potentials, a cutoff of 600 eV or four k-points moved an element's in r²SCAN by under 1% on average. No larger cell was tried, and no second code has repeated a film. Against seven measured couplings of Zn, Ga and O in crystalline oxides and hydroxides, r²SCAN's median miss was 20%, which misses our bar of 15%, LAK's 20% and HSE06's 18%. r²SCAN's were 20 to 26% too small at three Ga, 43% at the one Zn, and up to 17% too large at three O. With semicore potentials, which we tried afterwards, its median miss was 18%. We found none at In or H, or in a film."], "members": [{"member": "cell 1, site 87, Ga 54 (3 O)", "note": "Its form is of a sort that in HSE06 is almost never as stable as charge +1, except in Ga-rich films with no In."}, {"member": "cell 2, site 76, Ga 61 (3 O)", "note": "Its form leaves a lasting rearrangement of the film. Its form is of a sort that in HSE06 is almost never as stable as charge +1, except in Ga-rich films with no In.", "r²SCAN": 13.2, "LAK": 14.0, "HSE06": 13.6}, {"member": "cell 3, site 142, Ga 64 (3 O)", "note": "Its form is shallow in r²SCAN, and may ionise in a larger cell. Its form is of a sort that in HSE06 is almost never as stable as charge +1, except in Ga-rich films with no In.", "r²SCAN": 14.5, "LAK": 14.1}, {"member": "cell 4, site 89, Ga 67 (3 O)", "note": "Its form is of a sort that in HSE06 is almost never as stable as charge +1, except in Ga-rich films with no In.", "r²SCAN": 20.2, "LAK": 20.7, "HSE06": 21.1}, {"member": "cell 5, site 76, Ga 59 (3 O)", "note": "Its form is shallow in r²SCAN, and may ionise in a larger cell. Its form is of a sort that in HSE06 is almost never as stable as charge +1, except in Ga-rich films with no In.", "r²SCAN": 16.7, "LAK": 18.4, "HSE06": 18.5}, {"member": "cell 6, site 151, Ga 58 (3 O)", "note": "Its form is shallow in r²SCAN, and may ionise in a larger cell. Its form lies over another that a wider search found at its site. Its form is of a sort that in HSE06 is almost never as stable as charge +1, except in Ga-rich films with no In.", "r²SCAN": 16.4, "LAK": 17.8, "HSE06": 17.4}, {"member": "cell 7, site 149, Ga 62 (3 O)", "note": "Its form is shallow in r²SCAN, and may ionise in a larger cell. Its form leaves a lasting rearrangement of the film. Its form is of a sort that in HSE06 is almost never as stable as charge +1, except in Ga-rich films with no In. Its form relaxes to another structure in HSE06.", "r²SCAN": 15.1, "HSE06": 15.3}, {"member": "cell 8, site 176, Ga 58 (3 O)", "note": "Its form leaves a lasting rearrangement of the film. Its form lies over another that a wider search found at its site. Its form is of a sort that in HSE06 is almost never as stable as charge +1, except in Ga-rich films with no In.", "r²SCAN": 20.5, "LAK": 22.5, "HSE06": 21.7}]}, {"quantity": "the size of ⁷¹Ga's C_Q at the nearest metal to an H on metal at charge −1, in MHz", "methods_and_checks": ["Plane-wave PAW DFT in VASP 6.6.1, with the potentials In_d, Ga_d_GW, Zn, O and H, at 450 eV, in a periodic amorphous cell of about 72 metal atoms, made self-consistent at the one k-point (¼, ¼, ¼). Each run begins with a rough one in PBEsol, which in a charged cell gives a BRMIX warning, as it starts from neutral atoms. Every run is a single point at a structure that r²SCAN relaxed in our DFT code, in a cell that a learned potential had quenched. A defect's structure is a minimum from a search about one site. It needn't be the lowest there, nor its charge the stable one. The cell has one defect for about 100 O, and a uniform background cancels any charge. Its O are matched to the perfect film's by the least movement, which also names any vacant site, and a distance from the defect is from the nearest of that site and its H. r²SCAN and LAK are meta-GGAs, and HSE06 is a screened hybrid. A quadrupole coupling, as NMR sees it, is C_Q = eQV_zz/h, where V_zz is the largest principal value in size of the electric field gradient at the nucleus, with the atoms at rest and no spin. η is that tensor's asymmetry, from 0 to 1, and near 1 the sign of C_Q means little. Q is 2.85783 for ²H, −25.58 for ¹⁷O, 772 for ¹¹⁵In, 107 for ⁷¹Ga and 122 for ⁶⁷Zn, in mb (Pyykkö, Mol. Phys. 116, 1328, 2018), the last good to 8%. The cores are frozen, so their polarisation is left out. The atoms described are any H, any hydroxyl's O, the nearest metal to any H on metal and, where electrons are trapped, the nearby metal or pair of metals whose spheres gain most s electrons in r²SCAN. Beside an H, those must also match the metals that hold the electrons in our DFT code. If that leaves no O or no metal, the most changed one is added, which is that within 4 Å whose 1s level the defect moves most, up or down. In, Ga and Zn count as bonded to O within 2.65, 2.35 and 2.5 Å, and to H within 2.45, 2.2 and 2.25, and H to O within 1.3. Against PySCF's r²SCAN with all electrons in 11 small molecules, the gradients at In, Ga and Zn were on average 10 to 12% too small with the usual potentials, and 2 to 4% with semicore ones, which free the next s and p shells. With either they were about 4% too small at O, and 3% too large at H. In four cells of amorphous InGaZnO₄, semicore potentials raised In's by 10%, Ga's by 9% and Zn's by 4%. No value here is corrected for that. In five defects' cells with the usual potentials, a cutoff of 600 eV or four k-points moved an element's in r²SCAN by under 1% on average. No larger cell was tried, and no second code has repeated a film. Against seven measured couplings of Zn, Ga and O in crystalline oxides and hydroxides, r²SCAN's median miss was 20%, which misses our bar of 15%, LAK's 20% and HSE06's 18%. r²SCAN's were 20 to 26% too small at three Ga, 43% at the one Zn, and up to 17% too large at three O. With semicore potentials, which we tried afterwards, its median miss was 18%. We found none at In or H, or in a film."], "members": [{"member": "cell 1, site 87, from a later search, Ga 68 (3 O and 1 H)", "note": "Its form leaves a lasting rearrangement of the film. Its form is of a sort that usually isn't the lowest at this charge.", "r²SCAN": 16.6, "LAK": 16.4, "HSE06": 16.9}, {"member": "cell 2, site 76, Ga 55 (3 O and 1 H)", "note": "Its form leaves a lasting rearrangement of the film. Its form is of a sort that usually isn't the lowest at this charge.", "r²SCAN": 19.4, "LAK": 19.5, "HSE06": 19.6}, {"member": "cell 3, site 142, Ga 64 (3 O and 1 H)", "note": "Its form is of a sort that usually isn't the lowest at this charge.", "r²SCAN": 29.9, "LAK": 30.0, "HSE06": 30.9}, {"member": "cell 4, site 89, Ga 54 (4 O and 1 H)", "note": "Its form leaves a lasting rearrangement of the film. Its form is of a sort that usually isn't the lowest at this charge.", "r²SCAN": 15.5, "LAK": 15.8, "HSE06": 15.9}, {"member": "cell 5, site 174, Ga 65 (4 O and 1 H)", "note": "Its form is of a sort that usually isn't the lowest at this charge.", "r²SCAN": 17.2, "LAK": 17.5, "HSE06": 17.8}, {"member": "cell 5, site 76, Ga 61 (4 O and 1 H)", "note": "Its form lies over another that a wider search found at its site. Its form is of a sort that usually isn't the lowest at this charge.", "r²SCAN": 10.5, "LAK": 10.7, "HSE06": 10.6}, {"member": "cell 6, site 151, Ga 61 (4 O and 1 H)", "note": "Its form lies over another that a wider search found at its site. Its form is of a sort that usually isn't the lowest at this charge.", "r²SCAN": 25.0, "LAK": 25.3, "HSE06": 25.9}, {"member": "cell 7, site 149, Ga 62 (3 O and 1 H)", "note": "Its form leaves a lasting rearrangement of the film. Its form is of a sort that usually isn't the lowest at this charge.", "r²SCAN": 25.5, "LAK": 25.7, "HSE06": 26.2}], "agreement": {"margin": 0.2, "all methods": {"on_each_member's_sign": {"agree": 8, "disagree": 0}, "on_each_pair's_order": {"agree": 28, "disagree": 0}}, "LAK against r²SCAN": {"on_each_member's_sign": {"agree": 8, "disagree": 0}, "on_each_pair's_order": {"agree": 28, "disagree": 0}, "mean_difference": 0.163, "mean_absolute_difference_as_percent_of_the_mean_size": 1.1, "mean_absolute_difference_in_changes_between_members_as_percent_of_their_mean_size": 2.4}, "HSE06 against r²SCAN": {"on_each_member's_sign": {"agree": 8, "disagree": 0}, "on_each_pair's_order": {"agree": 28, "disagree": 0}, "mean_difference": 0.525, "mean_absolute_difference_as_percent_of_the_mean_size": 2.6, "mean_absolute_difference_in_changes_between_members_as_percent_of_their_mean_size": 5.3}}}]}